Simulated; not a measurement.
{"material": "Te in Cu at 800 K", "family": "solutes at the grain boundaries of a chip's metals", "design": {"metal": "Cu", "solute": "Te", "kelvin": 800}, "subject": "A solute's segregation to high-angle grain boundaries of a metal", "method": "The DFT code: r²SCAN with PAW at 420 eV and Gaussian smearing of 0.2 eV, extrapolated to none, with spin where the host is Ni, and a starting spin on solutes that may keep one. One solute lies in a cube of 108 atoms, or at one of three high-angle boundaries in a periodic bicrystal of 88 to 100. The learned potential PET-OMat (or PET-MAD, for O and F in Ni) picks up to four sites at each, and DFT relaxes them. The boundaries' widths, the harmonic vibrations and the thermal expansion come from such a potential. White and Coghlan's isotherm combines the sites. Each energy is corrected, from DFT's stress, for the strain that the cell would release if the grain could swell or the boundary widen. The boundary's stiffness is the potential's.", "check_against_measurements": {"summary": "Fourteen pairs, eleven in Cu or Ni and one each in Al, Pt and Nb, were compared with tracer diffusion, Auger spectra, microanalysis and boundary energies (among them Divinski and co-workers' on Ag, Bi, Ge and Ni in Cu), whose methods can differ by 0.3 eV, and by 0.9 for Fe in Cu. The change between two solutes, which was tested only in Cu and Ni, was 0.28 eV off, against 0.46 for predicting no change (in Cu alone, 0.27 against 0.34), with 17 of 18 large changes in the right direction, and our values were on average 0.2 eV too strong, and up to 0.5, or 0.7 for Co in Nb, a metal that isn't offered because one of our boundaries in it is unsound. The measured values were about 0.6 of ours, so the error grows with the strength, and none stronger than −1.1 eV was checked outside Fe. In Fe, which isn't offered, ten pairs did worse than predicting no change (0.55 against 0.35). Six more pairs, whose measurements are probably only bounds, came out 0.2 to 0.7 eV stronger than those, and nothing checks a solute in Ag, the deepest site or the added volume. The clean boundaries' energies, which the reports print, failed a check against hot metals (0.92 J/m² in Cu, against 0.63).", "properties": {"free energy of segregation to the boundaries": {"bar": "missed, with an error in a change of 0.28 eV on the fourteen pairs that we picked after seeing the measurements and before calculating, which is just at the bar and beats the 0.46 of predicting no change, and of 0.47 eV, with 12 of 18 large changes in the right direction, under the rules as first written, where predicting no change gives 0.39", "least_change_taken_as_resolved": "0.55 eV"}}, "failed": {"a clean boundary's energy": "an error in a change of 0.60 in the logarithm, against a bar of 0.30 and 0.50 for predicting no change"}}, "limits": "Three ordered boundaries stand for a polycrystal's. The sites fill independently, so solutes neither attract nor repel one another, beyond their own images 7 to 10 Å away. Whether the solute would dissolve or precipitate isn't tested. A site is set aside if the boundary rebuilds around it and stays so without the solute. In the small cell one grain can slide about 1 Å towards a solute. Such sites are kept, and their number is rough. A solute with no preference comes out near −0.05 eV, since the sites that are counted can make several monolayers. A solute with spin starts from one state in each cell, and no lower one is sought. In test cells of non-magnetic metals, of which only Cu's had a grain boundary, other starts lowered none by more than 0.13 eV, except Co in Au (0.7 eV).", "values": [{"property": "volume that one dissolved atom adds", "value": 13.357, "unit": "Å³"}, {"property": "free energy of segregation to the boundaries", "value": -0.929, "unit": "eV"}, {"property": "segregation energy at the deepest site that was calculated", "value": -1.244, "unit": "eV"}], "free_energy_of_segregation_eV_by_kelvin": {"400": -1.022, "500": -0.997, "600": -0.972, "700": -0.949, "800": -0.929, "900": -0.91}, "report": "Cu is fcc here, with a = 3.577 Å and a bulk modulus of 163 GPa.\nIn the grain, Te (in place of one Cu, 12 neighbours at 2.63 Å and the next at 3.61) changes the volume by +13.36 Å³, or +117% of one Cu atom's. The learned potential PET-OMat relaxed that cell, and r²SCAN's forces on it were too small to ask for a further step.\nThe energy to move one Te from the grain to each site, without vibrations, so that a negative one attracts it. The learned potential PET-OMat picked and first relaxed these sites, and r²SCAN in the DFT code relaxed them further wherever its forces asked for that. A site's number names a place in that clean boundary, and is the same for every solute in this metal. Its count can take in other sites that are nearly alike.\n  Σ5(210) tilt, clean 1.04 J/m² at 0 K:\n    -1.24 eV, counted as 7.0 sites/nm² (in place of one Cu, 0.0 Å from site 3, 12 neighbours at 2.71–2.81 Å and the next at 3.58)\n    -1.11 eV, counted as 14.0 sites/nm² (in place of one Cu, 0.2 Å from site 1, with like sites only 2.27 Å apart, 10 neighbours at 2.39–2.89 Å and the next at 3.47)\n    -0.82 eV, counted as 14.0 sites/nm² (in place of one Cu, 0.4 Å from site 2, 12 neighbours at 2.56–3.11 Å and the next at 3.32)\n  Σ9(221) tilt, clean 0.86 J/m² at 0 K:\n    -0.64 eV, counted as 5.2 sites/nm² (in place of one Cu, 0.0 Å from site 2, with like sites only 2.53 Å apart, 10 neighbours at 2.52–2.69 Å and the next at 3.45)\n    -0.61 eV, counted as 5.2 sites/nm² (in place of one Cu, 0.1 Å from site 6, with like sites only 2.53 Å apart, 13 neighbours at 2.57–3.24 Å and the next at 3.75)\n    -0.58 eV, counted as 5.2 sites/nm² (in place of one Cu, 0.2 Å from site 5, with like sites only 2.53 Å apart, 13 neighbours at 2.58–3.31 Å and the next at 3.72)\n    Sites set aside, since the metal stayed rebuilt in the potential once the solute was gone: 2.\n  Σ5(100) twist, clean 0.87 J/m² at 0 K:\n    -0.93 eV, counted as 6.3 sites/nm² (in place of one Cu, 0.0 Å from site 2, 12 neighbours at 2.71–2.74 Å and the next at 3.53)\n    -0.90 eV, counted as 6.3 sites/nm² (in place of one Cu, 0.2 Å from site 4, 12 neighbours at 2.69–2.75 Å and the next at 3.54)\n    -0.85 eV, counted as 25.0 sites/nm² (in place of one Cu, 0.2 Å from site 1, with like sites only 2.35 Å apart, 10 neighbours at 2.49–2.84 Å and the next at 3.15)\nTo the three boundaries together, at 800 K and a quarter of a monolayer, the free energy of segregation is -0.93 eV. It would be -1.04 without the vibrations and thermal expansion, which are the learned potential's, on the structures that it relaxed.\nThe isotherm gives every solute a lone atom's energy, even on neighbouring sites. If only every second one could fill where like sites are marked as close, and no site but those listed, the free energy would be -0.89 eV.", "cells": [{"cell": "clean grain", "dft_version": "0.2.0", "k_mesh": [6, 6, 6], "energy_eV": -716173.368090774, "stress_GPa": [[-0.0239, 0.0, -0.0], [0.0, -0.0239, -0.0], [-0.0, -0.0, -0.0239]], "total_site_moment_bohr_magnetons": 0.0, "start_made_by": "the ideal lattice", "start_angstrom": {"symbols": ["Cu", "Cu", "Cu", "Cu", "Cu", "Cu", "Cu", "Cu", "Cu", "Cu", "Cu", "Cu", "Cu", "Cu", "Cu", "Cu", "Cu", "Cu", "Cu", "Cu", "Cu", "Cu", "Cu", "Cu", "Cu", "Cu", "Cu", "Cu", "Cu", "Cu", "Cu", "Cu", "Cu", "Cu", "Cu", "Cu", "Cu", "Cu", "Cu", "Cu", "Cu", "Cu", "Cu", "Cu", "Cu", "Cu", "Cu", "Cu", "Cu", "Cu", "Cu", "Cu", "Cu", "Cu", "Cu", "Cu", "Cu", "Cu", "Cu", "Cu", "Cu", "Cu", "Cu", "Cu", "Cu", "Cu", "Cu", "Cu", "Cu", "Cu", "Cu", "Cu", "Cu", "Cu", "Cu", "Cu", "Cu", "Cu", "Cu", "Cu", "Cu", "Cu", "Cu", "Cu", "Cu", "Cu", "Cu", "Cu", "Cu", "Cu", "Cu", "Cu", "Cu", "Cu", "Cu", "Cu", "Cu", "Cu", "Cu", "Cu", "Cu", "Cu", "Cu", "Cu", "Cu", "Cu", "Cu", "Cu"], "cell": [[10.7304, 0.0, 0.0], [0.0, 10.7304, 0.0], [0.0, 0.0, 10.7304]], "positions": [[0.0, 0.0, 0.0], [0.0, 1.7884, 1.7884], [1.7884, 0.0, 1.7884], [1.7884, 1.7884, 0.0], [0.0, 0.0, 3.5768], [0.0, 1.7884, 5.3652], [1.7884, 0.0, 5.3652], [1.7884, 1.7884, 3.5768], [0.0, 0.0, 7.1536], [0.0, 1.7884, 8.942], [1.7884, 0.0, 8.942], [1.7884, 1.7884, 7.1536], [0.0, 3.5768, 0.0], [0.0, 5.3652, 1.7884], [1.7884, 3.5768, 1.7884], [1.7884, 5.3652, 0.0], [0.0, 3.5768, 3.5768], [0.0, 5.3652, 5.3652], [1.7884, 3.5768, 5.3652], [1.7884, 5.3652, 3.5768], [0.0, 3.5768, 7.1536], [0.0, 5.3652, 8.942], [1.7884, 3.5768, 8.942], [1.7884, 5.3652, 7.1536], [0.0, 7.1536, 0.0], [0.0, 8.942, 1.7884], [1.7884, 7.1536, 1.7884], [1.7884, 8.942, 0.0], [0.0, 7.1536, 3.5768], [0.0, 8.942, 5.3652], [1.7884, 7.1536, 5.3652], [1.7884, 8.942, 3.5768], [0.0, 7.1536, 7.1536], [0.0, 8.942, 8.942], [1.7884, 7.1536, 8.942], [1.7884, 8.942, 7.1536], [3.5768, 0.0, 0.0], [3.5768, 1.7884, 1.7884], [5.3652, 0.0, 1.7884], [5.3652, 1.7884, 0.0], [3.5768, 0.0, 3.5768], [3.5768, 1.7884, 5.3652], [5.3652, 0.0, 5.3652], [5.3652, 1.7884, 3.5768], [3.5768, 0.0, 7.1536], [3.5768, 1.7884, 8.942], [5.3652, 0.0, 8.942], [5.3652, 1.7884, 7.1536], [3.5768, 3.5768, 0.0], [3.5768, 5.3652, 1.7884], [5.3652, 3.5768, 1.7884], [5.3652, 5.3652, 0.0], [3.5768, 3.5768, 3.5768], [3.5768, 5.3652, 5.3652], [5.3652, 3.5768, 5.3652], [5.3652, 5.3652, 3.5768], [3.5768, 3.5768, 7.1536], [3.5768, 5.3652, 8.942], [5.3652, 3.5768, 8.942], [5.3652, 5.3652, 7.1536], [3.5768, 7.1536, 0.0], [3.5768, 8.942, 1.7884], [5.3652, 7.1536, 1.7884], [5.3652, 8.942, 0.0], [3.5768, 7.1536, 3.5768], [3.5768, 8.942, 5.3652], [5.3652, 7.1536, 5.3652], [5.3652, 8.942, 3.5768], [3.5768, 7.1536, 7.1536], [3.5768, 8.942, 8.942], [5.3652, 7.1536, 8.942], [5.3652, 8.942, 7.1536], [7.1536, 0.0, 0.0], [7.1536, 1.7884, 1.7884], [8.942, 0.0, 1.7884], [8.942, 1.7884, 0.0], [7.1536, 0.0, 3.5768], [7.1536, 1.7884, 5.3652], [8.942, 0.0, 5.3652], [8.942, 1.7884, 3.5768], [7.1536, 0.0, 7.1536], [7.1536, 1.7884, 8.942], [8.942, 0.0, 8.942], [8.942, 1.7884, 7.1536], [7.1536, 3.5768, 0.0], [7.1536, 5.3652, 1.7884], [8.942, 3.5768, 1.7884], [8.942, 5.3652, 0.0], [7.1536, 3.5768, 3.5768], [7.1536, 5.3652, 5.3652], [8.942, 3.5768, 5.3652], [8.942, 5.3652, 3.5768], [7.1536, 3.5768, 7.1536], [7.1536, 5.3652, 8.942], [8.942, 3.5768, 8.942], [8.942, 5.3652, 7.1536], [7.1536, 7.1536, 0.0], [7.1536, 8.942, 1.7884], [8.942, 7.1536, 1.7884], [8.942, 8.942, 0.0], [7.1536, 7.1536, 3.5768], [7.1536, 8.942, 5.3652], [8.942, 7.1536, 5.3652], [8.942, 8.942, 3.5768], [7.1536, 7.1536, 7.1536], [7.1536, 8.942, 8.942], [8.942, 7.1536, 8.942], [8.942, 8.942, 7.1536]]}, "relaxed_by_dft_angstrom": {"symbols": ["Cu", "Cu", "Cu", "Cu", "Cu", "Cu", "Cu", "Cu", "Cu", "Cu", "Cu", "Cu", "Cu", "Cu", "Cu", "Cu", "Cu", "Cu", "Cu", "Cu", "Cu", "Cu", "Cu", "Cu", "Cu", "Cu", "Cu", "Cu", "Cu", "Cu", "Cu", "Cu", "Cu", "Cu", "Cu", "Cu", "Cu", "Cu", "Cu", "Cu", "Cu", "Cu", "Cu", "Cu", "Cu", "Cu", "Cu", "Cu", "Cu", "Cu", "Cu", "Cu", "Cu", "Cu", "Cu", "Cu", "Cu", "Cu", "Cu", "Cu", "Cu", "Cu", "Cu", "Cu", "Cu", "Cu", "Cu", "Cu", "Cu", "Cu", "Cu", "Cu", "Cu", "Cu", "Cu", "Cu", "Cu", "Cu", "Cu", "Cu", "Cu", "Cu", "Cu", "Cu", "Cu", "Cu", "Cu", "Cu", "Cu", "Cu", "Cu", "Cu", "Cu", "Cu", "Cu", "Cu", "Cu", "Cu", "Cu", "Cu", "Cu", "Cu", "Cu", "Cu", "Cu", "Cu", "Cu", "Cu"], "cell": [[10.7304, 0.0, 0.0], [0.0, 10.7304, 0.0], [0.0, 0.0, 10.7304]], "positions": [[-0.0, -0.0, -0.0], [-0.0, 1.7884, 1.7884], [1.7884, -0.0, 1.7884], [1.7884, 1.7884, -0.0], [-0.0, -0.0, 3.5768], [-0.0, 1.7884, 5.3652], [1.7884, -0.0, 5.3652], [1.7884, 1.7884, 3.5768], [-0.0, -0.0, 7.1536], [-0.0, 1.7884, 8.942], [1.7884, -0.0, 8.942], [1.7884, 1.7884, 7.1536], [-0.0, 3.5768, -0.0], [-0.0, 5.3652, 1.7884], [1.7884, 3.5768, 1.7884], [1.7884, 5.3652, -0.0], [-0.0, 3.5768, 3.5768], [-0.0, 5.3652, 5.3652], [1.7884, 3.5768, 5.3652], [1.7884, 5.3652, 3.5768], [-0.0, 3.5768, 7.1536], [-0.0, 5.3652, 8.942], [1.7884, 3.5768, 8.942], [1.7884, 5.3652, 7.1536], [-0.0, 7.1536, -0.0], [-0.0, 8.942, 1.7884], [1.7884, 7.1536, 1.7884], [1.7884, 8.942, -0.0], [-0.0, 7.1536, 3.5768], [-0.0, 8.942, 5.3652], [1.7884, 7.1536, 5.3652], [1.7884, 8.942, 3.5768], [-0.0, 7.1536, 7.1536], [-0.0, 8.942, 8.942], [1.7884, 7.1536, 8.942], [1.7884, 8.942, 7.1536], [3.5768, -0.0, -0.0], [3.5768, 1.7884, 1.7884], [5.3652, -0.0, 1.7884], [5.3652, 1.7884, -0.0], [3.5768, -0.0, 3.5768], [3.5768, 1.7884, 5.3652], [5.3652, -0.0, 5.3652], [5.3652, 1.7884, 3.5768], [3.5768, -0.0, 7.1536], [3.5768, 1.7884, 8.942], [5.3652, -0.0, 8.942], [5.3652, 1.7884, 7.1536], [3.5768, 3.5768, -0.0], [3.5768, 5.3652, 1.7884], [5.3652, 3.5768, 1.7884], [5.3652, 5.3652, -0.0], [3.5768, 3.5768, 3.5768], [3.5768, 5.3652, 5.3652], [5.3652, 3.5768, 5.3652], [5.3652, 5.3652, 3.5768], [3.5768, 3.5768, 7.1536], [3.5768, 5.3652, 8.942], [5.3652, 3.5768, 8.942], [5.3652, 5.3652, 7.1536], [3.5768, 7.1536, -0.0], [3.5768, 8.942, 1.7884], [5.3652, 7.1536, 1.7884], [5.3652, 8.942, -0.0], [3.5768, 7.1536, 3.5768], [3.5768, 8.942, 5.3652], [5.3652, 7.1536, 5.3652], [5.3652, 8.942, 3.5768], [3.5768, 7.1536, 7.1536], [3.5768, 8.942, 8.942], [5.3652, 7.1536, 8.942], [5.3652, 8.942, 7.1536], [7.1536, -0.0, -0.0], [7.1536, 1.7884, 1.7884], [8.942, -0.0, 1.7884], [8.942, 1.7884, -0.0], [7.1536, -0.0, 3.5768], [7.1536, 1.7884, 5.3652], [8.942, -0.0, 5.3652], [8.942, 1.7884, 3.5768], [7.1536, -0.0, 7.1536], [7.1536, 1.7884, 8.942], [8.942, -0.0, 8.942], [8.942, 1.7884, 7.1536], [7.1536, 3.5768, -0.0], [7.1536, 5.3652, 1.7884], [8.942, 3.5768, 1.7884], [8.942, 5.3652, -0.0], [7.1536, 3.5768, 3.5768], [7.1536, 5.3652, 5.3652], [8.942, 3.5768, 5.3652], [8.942, 5.3652, 3.5768], [7.1536, 3.5768, 7.1536], [7.1536, 5.3652, 8.942], [8.942, 3.5768, 8.942], [8.942, 5.3652, 7.1536], [7.1536, 7.1536, -0.0], [7.1536, 8.942, 1.7884], [8.942, 7.1536, 1.7884], [8.942, 8.942, -0.0], [7.1536, 7.1536, 3.5768], [7.1536, 8.942, 5.3652], [8.942, 7.1536, 5.3652], [8.942, 8.942, 3.5768], [7.1536, 7.1536, 7.1536], [7.1536, 8.942, 8.942], [8.942, 7.1536, 8.942], [8.942, 8.942, 7.1536]]}}, {"cell": "grain with one Te", "site": "in place of one Cu, 12 neighbours at 2.63 Å and the next at 3.61", "energy_from_the_grain_eV": 0.0, "k_mesh": [6, 6, 6], "energy_eV": -716535.5764284158, "stress_GPa": [[-1.7883, 0.0, 0.0], [0.0, -1.7883, -0.0], [0.0, -0.0, -1.7883]], "total_site_moment_bohr_magnetons": 0.0, "start_made_by": "relaxation in the learned potential PET-OMat", "start_angstrom": {"symbols": ["Te", "Cu", "Cu", "Cu", "Cu", "Cu", "Cu", "Cu", "Cu", "Cu", "Cu", "Cu", "Cu", "Cu", "Cu", "Cu", "Cu", "Cu", "Cu", "Cu", "Cu", "Cu", "Cu", "Cu", "Cu", "Cu", "Cu", "Cu", "Cu", "Cu", "Cu", "Cu", "Cu", "Cu", "Cu", "Cu", "Cu", "Cu", "Cu", "Cu", "Cu", "Cu", "Cu", "Cu", "Cu", "Cu", "Cu", "Cu", "Cu", "Cu", "Cu", "Cu", "Cu", "Cu", "Cu", "Cu", "Cu", "Cu", "Cu", "Cu", "Cu", "Cu", "Cu", "Cu", "Cu", "Cu", "Cu", "Cu", "Cu", "Cu", "Cu", "Cu", "Cu", "Cu", "Cu", "Cu", "Cu", "Cu", "Cu", "Cu", "Cu", "Cu", "Cu", "Cu", "Cu", "Cu", "Cu", "Cu", "Cu", "Cu", "Cu", "Cu", "Cu", "Cu", "Cu", "Cu", "Cu", "Cu", "Cu", "Cu", "Cu", "Cu", "Cu", "Cu", "Cu", "Cu", "Cu", "Cu"], "cell": [[10.7304, 0.0, 0.0], [0.0, 10.7304, 0.0], [0.0, 0.0, 10.7304]], "positions": [[0.001141, 0.002503, 0.005775], [0.001141, 1.863922, 1.867194], [1.862561, 0.002503, 1.867194], [1.862561, 1.863922, 0.005775], [0.001141, 0.002503, 3.616882], [0.001141, 1.802476, 5.370975], [1.801114, 0.002503, 5.370975], [1.802272, 1.803633, 3.601684], [0.001141, 0.002503, 7.125068], [0.001141, 1.863922, 8.874756], [1.862561, 0.002503, 8.874756], [1.802272, 1.803633, 7.140266], [0.001141, 3.61361, 0.005775], [0.001141, 5.367703, 1.805747], [1.802272, 3.598412, 1.806905], [1.801114, 5.367703, 0.005775], [0.001141, 3.601061, 3.604333], [0.001141, 5.367703, 5.370975], [1.798187, 3.587517, 5.370975], [1.798187, 5.367703, 3.590789], [0.001141, 3.601061, 7.137618], [0.001141, 5.367703, 8.936203], [1.802272, 3.598412, 8.935045], [1.798187, 5.367703, 7.151161], [0.001141, 7.121796, 0.005775], [0.001141, 8.871484, 1.867194], [1.802272, 7.136995, 1.806905], [1.862561, 8.871484, 0.005775], [0.001141, 7.134346, 3.604333], [0.001141, 8.932931, 5.370975], [1.798187, 7.147889, 5.370975], [1.802272, 8.931773, 3.601684], [0.001141, 7.134346, 7.137618], [0.001141, 8.871484, 8.874756], [1.802272, 7.136995, 8.935045], [1.802272, 8.931773, 7.140266], [3.612248, 0.002503, 0.005775], [3.59705, 1.803633, 1.806905], [5.366341, 0.002503, 1.805747], [5.366341, 1.802476, 0.005775], [3.599699, 0.002503, 3.604333], [3.586155, 1.799549, 5.370975], [5.366341, 0.002503, 5.370975], [5.366341, 1.799549, 3.590789], [3.599699, 0.002503, 7.137618], [3.59705, 1.803633, 8.935045], [5.366341, 0.002503, 8.936203], [5.366341, 1.799549, 7.151161], [3.599699, 3.601061, 0.005775], [3.586155, 5.367703, 1.802821], [5.366341, 3.587517, 1.802821], [5.366341, 5.367703, 0.005775], [3.585458, 3.586819, 3.590091], [3.583953, 5.367703, 5.370975], [5.366341, 3.585315, 5.370975], [5.366341, 5.367703, 3.588587], [3.585458, 3.586819, 7.151859], [3.586155, 5.367703, 8.939129], [5.366341, 3.587517, 8.939129], [5.366341, 5.367703, 7.153364], [3.599699, 7.134346, 0.005775], [3.59705, 8.931773, 1.806905], [5.366341, 7.147889, 1.802821], [5.366341, 8.932931, 0.005775], [3.585458, 7.148587, 3.590091], [3.586155, 8.935857, 5.370975], [5.366341, 7.150092, 5.370975], [5.366341, 8.935857, 3.590789], [3.585458, 7.148587, 7.151859], [3.59705, 8.931773, 8.935045], [5.366341, 7.147889, 8.939129], [5.366341, 8.935857, 7.151161], [7.120435, 0.002503, 0.005775], [7.135633, 1.803633, 1.806905], [8.870122, 0.002503, 1.867194], [8.870122, 1.863922, 0.005775], [7.132984, 0.002503, 3.604333], [7.146528, 1.799549, 5.370975], [8.931569, 0.002503, 5.370975], [8.930411, 1.803633, 3.601684], [7.132984, 0.002503, 7.137618], [7.135633, 1.803633, 8.935045], [8.870122, 0.002503, 8.874756], [8.930411, 1.803633, 7.140266], [7.132984, 3.601061, 0.005775], [7.146528, 5.367703, 1.802821], [8.930411, 3.598412, 1.806905], [8.931569, 5.367703, 0.005775], [7.147225, 3.586819, 3.590091], [7.14873, 5.367703, 5.370975], [8.934496, 3.587517, 5.370975], [8.934496, 5.367703, 3.590789], [7.147225, 3.586819, 7.151859], [7.146528, 5.367703, 8.939129], [8.930411, 3.598412, 8.935045], [8.934496, 5.367703, 7.151161], [7.132984, 7.134346, 0.005775], [7.135633, 8.931773, 1.806905], [8.930411, 7.136995, 1.806905], [8.870122, 8.871484, 0.005775], [7.147225, 7.148587, 3.590091], [7.146528, 8.935857, 5.370975], [8.934496, 7.147889, 5.370975], [8.930411, 8.931773, 3.601684], [7.147225, 7.148587, 7.151859], [7.135633, 8.931773, 8.935045], [8.930411, 7.136995, 8.935045], [8.930411, 8.931773, 7.140266]]}, "relaxed_by_dft_angstrom": {"symbols": ["Te", "Cu", "Cu", "Cu", "Cu", "Cu", "Cu", "Cu", "Cu", "Cu", "Cu", "Cu", "Cu", "Cu", "Cu", "Cu", "Cu", "Cu", "Cu", "Cu", "Cu", "Cu", "Cu", "Cu", "Cu", "Cu", "Cu", "Cu", "Cu", "Cu", "Cu", "Cu", "Cu", "Cu", "Cu", "Cu", "Cu", "Cu", "Cu", "Cu", "Cu", "Cu", "Cu", "Cu", "Cu", "Cu", "Cu", "Cu", "Cu", "Cu", "Cu", "Cu", "Cu", "Cu", "Cu", "Cu", "Cu", "Cu", "Cu", "Cu", "Cu", "Cu", "Cu", "Cu", "Cu", "Cu", "Cu", "Cu", "Cu", "Cu", "Cu", "Cu", "Cu", "Cu", "Cu", "Cu", "Cu", "Cu", "Cu", "Cu", "Cu", "Cu", "Cu", "Cu", "Cu", "Cu", "Cu", "Cu", "Cu", "Cu", "Cu", "Cu", "Cu", "Cu", "Cu", "Cu", "Cu", "Cu", "Cu", "Cu", "Cu", "Cu", "Cu", "Cu", "Cu", "Cu", "Cu", "Cu"], "cell": [[10.7304, 0.0, 0.0], [0.0, 10.7304, 0.0], [0.0, 0.0, 10.7304]], "positions": [[0.001141, 0.002503, 0.005775], [0.001141, 1.863922, 1.867194], [1.86256, 0.002503, 1.867194], [1.86256, 1.863922, 0.005775], [0.001141, 0.002503, 3.616882], [0.001141, 1.802475, 5.370975], [1.801114, 0.002503, 5.370975], [1.802272, 1.803633, 3.601684], [0.001141, 0.002503, 7.125068], [0.001141, 1.863922, 8.874756], [1.86256, 0.002503, 8.874756], [1.802272, 1.803633, 7.140266], [0.001141, 3.61361, 0.005775], [0.001141, 5.367703, 1.805747], [1.802272, 3.598412, 1.806905], [1.801114, 5.367703, 0.005775], [0.001141, 3.601061, 3.604333], [0.001141, 5.367703, 5.370975], [1.798187, 3.587517, 5.370975], [1.798187, 5.367703, 3.590789], [0.001141, 3.601061, 7.137618], [0.001141, 5.367703, 8.936203], [1.802272, 3.598412, 8.935045], [1.798187, 5.367703, 7.151161], [0.001141, 7.121796, 0.005775], [0.001141, 8.871484, 1.867194], [1.802272, 7.136994, 1.806905], [1.86256, 8.871484, 0.005775], [0.001141, 7.134346, 3.604333], [0.001141, 8.932931, 5.370975], [1.798187, 7.147889, 5.370975], [1.802272, 8.931773, 3.601684], [0.001141, 7.134346, 7.137618], [0.001141, 8.871484, 8.874756], [1.802272, 7.136994, 8.935045], [1.802272, 8.931773, 7.140266], [3.612248, 0.002503, 0.005775], [3.59705, 1.803633, 1.806905], [5.366341, 0.002503, 1.805747], [5.366341, 1.802475, 0.005775], [3.599699, 0.002503, 3.604333], [3.586155, 1.799549, 5.370975], [5.366341, 0.002503, 5.370975], [5.366341, 1.799549, 3.590789], [3.599699, 0.002503, 7.137618], [3.59705, 1.803633, 8.935045], [5.366341, 0.002503, 8.936203], [5.366341, 1.799549, 7.151161], [3.599699, 3.601061, 0.005775], [3.586155, 5.367703, 1.802821], [5.366341, 3.587517, 1.802821], [5.366341, 5.367703, 0.005775], [3.585458, 3.586819, 3.590091], [3.583953, 5.367703, 5.370975], [5.366341, 3.585315, 5.370975], [5.366341, 5.367703, 3.588587], [3.585458, 3.586819, 7.151859], [3.586155, 5.367703, 8.939129], [5.366341, 3.587517, 8.939129], [5.366341, 5.367703, 7.153364], [3.599699, 7.134346, 0.005775], [3.59705, 8.931773, 1.806905], [5.366341, 7.147889, 1.802821], [5.366341, 8.932931, 0.005775], [3.585458, 7.148587, 3.590091], [3.586155, 8.935857, 5.370975], [5.366341, 7.150092, 5.370975], [5.366341, 8.935857, 3.590789], [3.585458, 7.148587, 7.151859], [3.59705, 8.931773, 8.935045], [5.366341, 7.147889, 8.939129], [5.366341, 8.935857, 7.151161], [7.120434, 0.002503, 0.005775], [7.135633, 1.803633, 1.806905], [8.870122, 0.002503, 1.867194], [8.870122, 1.863922, 0.005775], [7.132984, 0.002503, 3.604333], [7.146527, 1.799549, 5.370975], [8.931569, 0.002503, 5.370975], [8.930411, 1.803633, 3.601684], [7.132984, 0.002503, 7.137618], [7.135633, 1.803633, 8.935045], [8.870122, 0.002503, 8.874756], [8.930411, 1.803633, 7.140266], [7.132984, 3.601061, 0.005775], [7.146527, 5.367703, 1.802821], [8.930411, 3.598412, 1.806905], [8.931569, 5.367703, 0.005775], [7.147225, 3.586819, 3.590091], [7.14873, 5.367703, 5.370975], [8.934496, 3.587517, 5.370975], [8.934496, 5.367703, 3.590789], [7.147225, 3.586819, 7.151859], [7.146527, 5.367703, 8.939129], [8.930411, 3.598412, 8.935045], [8.934496, 5.367703, 7.151161], [7.132984, 7.134346, 0.005775], [7.135633, 8.931773, 1.806905], [8.930411, 7.136994, 1.806905], [8.870122, 8.871484, 0.005775], [7.147225, 7.148587, 3.590091], [7.146527, 8.935857, 5.370975], [8.934496, 7.147889, 5.370975], [8.930411, 8.931773, 3.601684], [7.147225, 7.148587, 7.151859], [7.135633, 8.931773, 8.935045], [8.930411, 7.136994, 8.935045], [8.930411, 8.931773, 7.140266]]}}, {"cell": "clean Σ5(210) tilt boundary", "dft_version": "0.2.0", "k_mesh": [5, 4, 2], "energy_eV": -583541.2245810655, "stress_GPa": [[1.6863, 0.0022, -0.0422], [0.0022, 2.2322, -0.0148], [-0.0422, -0.0148, 0.4077]], "total_site_moment_bohr_magnetons": 0.0, "start_made_by": "relaxation in the learned potential PET-OMat", "start_angstrom": {"symbols": ["Cu", "Cu", "Cu", "Cu", "Cu", "Cu", "Cu", "Cu", "Cu", "Cu", "Cu", "Cu", "Cu", "Cu", "Cu", "Cu", "Cu", "Cu", "Cu", "Cu", "Cu", "Cu", "Cu", "Cu", "Cu", "Cu", "Cu", "Cu", "Cu", "Cu", "Cu", "Cu", "Cu", "Cu", "Cu", "Cu", "Cu", "Cu", "Cu", "Cu", "Cu", "Cu", "Cu", "Cu", "Cu", "Cu", "Cu", "Cu", "Cu", "Cu", "Cu", "Cu", "Cu", "Cu", "Cu", "Cu", "Cu", "Cu", "Cu", "Cu", "Cu", "Cu", "Cu", "Cu", "Cu", "Cu", "Cu", "Cu", "Cu", "Cu", "Cu", "Cu", "Cu", "Cu", "Cu", "Cu", "Cu", "Cu", "Cu", "Cu", "Cu", "Cu", "Cu", "Cu", "Cu", "Cu", "Cu", "Cu"], "cell": [[7.1536, 0.0, 0.0], [0.0, 7.997968, -0.0], [1.758593, 0.866447, 18.300013]], "positions": [[3.562939, 0.94351, 14.136372], [5.345896, 2.512504, 15.267033], [3.558247, 4.099285, 15.811182], [3.557075, 1.659672, 16.693875], [5.344671, 3.305756, 17.542357], [7.162472, 0.019972, 0.011272], [1.796867, 1.599619, 0.7802], [3.584463, 3.245703, 1.628682], [3.583291, 0.806091, 2.511375], [1.795642, 2.392871, 3.055524], [1.790199, 7.960849, 4.186185], [5.35631, 2.478692, 12.999108], [3.5673, 4.066663, 12.468196], [3.568505, 1.630725, 11.571535], [5.35801, 3.269943, 10.727348], [1.781552, 0.850951, 9.980081], [3.570769, 2.452688, 9.161279], [5.359986, 4.054424, 8.342476], [1.783528, 1.635432, 7.595209], [3.573033, 3.27465, 6.751022], [3.574239, 0.838712, 5.854361], [1.785228, 2.426683, 5.32345], [5.351339, 4.942494, 14.136372], [7.134296, 6.511488, 15.267033], [5.346647, 8.098268, 15.811182], [5.345475, 5.658656, 16.693875], [7.133071, 7.30474, 17.542357], [1.797272, 4.018956, 0.011272], [3.585267, 5.598603, 0.7802], [5.372863, 7.244687, 1.628682], [5.371691, 4.805074, 2.511375], [3.584042, 6.391855, 3.055524], [3.578599, 3.961865, 4.186185], [7.14471, 6.477676, 12.999108], [5.3557, 8.065647, 12.468196], [5.356905, 5.629709, 11.571535], [7.14641, 7.268927, 10.727348], [3.569952, 4.849935, 9.980081], [5.359169, 6.451671, 9.161279], [7.148386, 8.053408, 8.342476], [3.571928, 5.634416, 7.595209], [5.361433, 7.273634, 6.751022], [5.362639, 4.837696, 5.854361], [3.573628, 6.425667, 5.32345], [7.139739, 0.94351, 14.136372], [1.769096, 2.512504, 15.267033], [7.135047, 4.099285, 15.811182], [7.133875, 1.659672, 16.693875], [1.767871, 3.305756, 17.542357], [3.585672, 0.019972, 0.011272], [5.373667, 1.599619, 0.7802], [7.161263, 3.245703, 1.628682], [7.160091, 0.806091, 2.511375], [5.372442, 2.392871, 3.055524], [5.366999, 7.960849, 4.186185], [1.77951, 2.478692, 12.999108], [7.1441, 4.066663, 12.468196], [7.145305, 1.630725, 11.571535], [1.78121, 3.269943, 10.727348], [5.358352, 0.850951, 9.980081], [7.147569, 2.452688, 9.161279], [1.783186, 4.054424, 8.342476], [5.360328, 1.635432, 7.595209], [7.149833, 3.27465, 6.751022], [7.151039, 0.838712, 5.854361], [5.362028, 2.426683, 5.32345], [1.774539, 4.942494, 14.136372], [3.557496, 6.511488, 15.267033], [1.769847, 8.098268, 15.811182], [1.768675, 5.658656, 16.693875], [3.556271, 7.30474, 17.542357], [5.374072, 4.018956, 0.011272], [7.162067, 5.598603, 0.7802], [1.796063, 7.244687, 1.628682], [1.794891, 4.805074, 2.511375], [7.160842, 6.391855, 3.055524], [7.155399, 3.961865, 4.186185], [3.56791, 6.477676, 12.999108], [1.7789, 8.065647, 12.468196], [1.780105, 5.629709, 11.571535], [3.56961, 7.268927, 10.727348], [7.146752, 4.849935, 9.980081], [1.782369, 6.451671, 9.161279], [3.571586, 8.053408, 8.342476], [7.148728, 5.634416, 7.595209], [1.784633, 7.273634, 6.751022], [1.785839, 4.837696, 5.854361], [7.150428, 6.425667, 5.32345]]}, "relaxed_by_dft_angstrom": {"symbols": ["Cu", "Cu", "Cu", "Cu", "Cu", "Cu", "Cu", "Cu", "Cu", "Cu", "Cu", "Cu", "Cu", "Cu", "Cu", "Cu", "Cu", "Cu", "Cu", "Cu", "Cu", "Cu", "Cu", "Cu", "Cu", "Cu", "Cu", "Cu", "Cu", "Cu", "Cu", "Cu", "Cu", "Cu", "Cu", "Cu", "Cu", "Cu", "Cu", "Cu", "Cu", "Cu", "Cu", "Cu", "Cu", "Cu", "Cu", "Cu", "Cu", "Cu", "Cu", "Cu", "Cu", "Cu", "Cu", "Cu", "Cu", "Cu", "Cu", "Cu", "Cu", "Cu", "Cu", "Cu", "Cu", "Cu", "Cu", "Cu", "Cu", "Cu", "Cu", "Cu", "Cu", "Cu", "Cu", "Cu", "Cu", "Cu", "Cu", "Cu", "Cu", "Cu", "Cu", "Cu", "Cu", "Cu", "Cu", "Cu"], "cell": [[7.1536, 0.0, 0.0], [0.0, 7.997968, 0.0], [1.758593, 0.866447, 18.300013]], "positions": [[3.562939, 0.94351, 14.136372], [5.345896, 2.512504, 15.267033], [3.558247, 4.099284, 15.811182], [3.557075, 1.659672, 16.693875], [5.344671, 3.305756, 17.542357], [7.162473, 0.019972, 0.011272], [1.796867, 1.599619, 0.7802], [3.584463, 3.245703, 1.628682], [3.583291, 0.806091, 2.511375], [1.795642, 2.392871, 3.055524], [1.790199, 7.960849, 4.186185], [5.35631, 2.478692, 12.999108], [3.5673, 4.066663, 12.468196], [3.568505, 1.630725, 11.571535], [5.35801, 3.269943, 10.727348], [1.781552, 0.850951, 9.980081], [3.570769, 2.452687, 9.161279], [5.359986, 4.054424, 8.342476], [1.783528, 1.635432, 7.595209], [3.573033, 3.27465, 6.751022], [3.574239, 0.838712, 5.854361], [1.785228, 2.426683, 5.32345], [5.351339, 4.942494, 14.136372], [7.134296, 6.511488, 15.267033], [5.346647, 8.098268, 15.811182], [5.345475, 5.658656, 16.693875], [7.133071, 7.30474, 17.542357], [1.797273, 4.018956, 0.011272], [3.585267, 5.598603, 0.7802], [5.372863, 7.244687, 1.628682], [5.371691, 4.805075, 2.511375], [3.584042, 6.391855, 3.055524], [3.578599, 3.961865, 4.186185], [7.14471, 6.477676, 12.999108], [5.3557, 8.065647, 12.468196], [5.356905, 5.629709, 11.571535], [7.14641, 7.268927, 10.727348], [3.569952, 4.849935, 9.980081], [5.359169, 6.451672, 9.161279], [7.148386, 8.053408, 8.342476], [3.571928, 5.634416, 7.595209], [5.361433, 7.273634, 6.751022], [5.362639, 4.837696, 5.854361], [3.573628, 6.425667, 5.32345], [7.139739, 0.94351, 14.136372], [1.769096, 2.512504, 15.267033], [7.135047, 4.099284, 15.811182], [7.133875, 1.659672, 16.693875], [1.767871, 3.305756, 17.542357], [3.585673, 0.019972, 0.011272], [5.373667, 1.599619, 0.7802], [7.161263, 3.245703, 1.628682], [7.160091, 0.806091, 2.511375], [5.372442, 2.392871, 3.055524], [5.366999, 7.960849, 4.186185], [1.77951, 2.478692, 12.999108], [7.1441, 4.066663, 12.468196], [7.145305, 1.630725, 11.571535], [1.78121, 3.269943, 10.727348], [5.358352, 0.850951, 9.980081], [7.147569, 2.452687, 9.161279], [1.783186, 4.054424, 8.342476], [5.360328, 1.635432, 7.595209], [7.149833, 3.27465, 6.751022], [7.151039, 0.838712, 5.854361], [5.362028, 2.426683, 5.32345], [1.774539, 4.942494, 14.136372], [3.557496, 6.511488, 15.267033], [1.769847, 8.098268, 15.811182], [1.768675, 5.658656, 16.693875], [3.556271, 7.30474, 17.542357], [5.374073, 4.018956, 0.011272], [7.162067, 5.598603, 0.7802], [1.796063, 7.244687, 1.628682], [1.794891, 4.805075, 2.511375], [7.160842, 6.391855, 3.055524], [7.155399, 3.961865, 4.186185], [3.56791, 6.477676, 12.999108], [1.7789, 8.065647, 12.468196], [1.780105, 5.629709, 11.571535], [3.56961, 7.268927, 10.727348], [7.146752, 4.849935, 9.980081], [1.782369, 6.451672, 9.161279], [3.571586, 8.053408, 8.342476], [7.148728, 5.634416, 7.595209], [1.784633, 7.273634, 6.751022], [1.785839, 4.837696, 5.854361], [7.150428, 6.425667, 5.32345]]}}, {"cell": "Σ5(210) tilt boundary with one Te", "site": "in place of one Cu, 0.0 Å from site 3, 12 neighbours at 2.71–2.81 Å and the next at 3.58", "energy_from_the_grain_eV": -1.244, "k_mesh": [5, 4, 2], "energy_eV": -583904.6537268873, "stress_GPa": [[0.1114, -0.0201, -0.0655], [-0.0201, 0.5731, 0.0479], [-0.0655, 0.0479, -1.921]], "total_site_moment_bohr_magnetons": 0.0, "start_made_by": "relaxation in the learned potential PET-OMat", "start_angstrom": {"symbols": ["Cu", "Cu", "Cu", "Cu", "Cu", "Cu", "Cu", "Cu", "Cu", "Cu", "Cu", "Cu", "Cu", "Cu", "Cu", "Cu", "Cu", "Cu", "Cu", "Cu", "Cu", "Cu", "Cu", "Cu", "Cu", "Cu", "Cu", "Cu", "Cu", "Cu", "Cu", "Cu", "Cu", "Cu", "Cu", "Cu", "Cu", "Cu", "Cu", "Cu", "Cu", "Cu", "Cu", "Cu", "Cu", "Cu", "Cu", "Cu", "Cu", "Cu", "Cu", "Cu", "Cu", "Cu", "Cu", "Cu", "Cu", "Cu", "Cu", "Cu", "Cu", "Cu", "Cu", "Cu", "Cu", "Cu", "Cu", "Cu", "Cu", "Cu", "Cu", "Cu", "Cu", "Cu", "Cu", "Cu", "Te", "Cu", "Cu", "Cu", "Cu", "Cu", "Cu", "Cu", "Cu", "Cu", "Cu", "Cu"], "cell": [[7.1536, 0.0, 0.0], [0.0, 7.997968, 0.0], [1.758593, 0.866447, 18.300013]], "positions": [[3.561965, 0.934342, 14.14052], [5.346742, 2.496545, 15.258338], [3.559148, 4.087936, 15.767021], [3.556294, 1.657328, 16.673701], [5.345104, 3.306185, 17.500151], [7.162922, 0.03157, -0.013259], [1.802949, 1.607502, 0.745355], [3.584075, 3.24194, 1.559037], [3.583027, 0.797065, 2.479182], [1.855925, 2.380166, 3.034604], [1.793731, 7.987416, 4.190699], [5.354806, 2.464802, 13.008503], [3.567064, 4.054278, 12.495613], [3.568383, 1.615168, 11.602327], [5.357452, 3.265353, 10.76624], [1.781062, 0.84726, 10.019978], [3.570347, 2.447343, 9.220736], [5.356931, 4.05528, 8.416161], [1.789148, 1.638489, 7.646021], [3.572867, 3.263898, 6.831651], [3.573559, 0.822474, 5.897154], [1.842398, 2.40521, 5.359543], [5.351268, 4.942566, 14.131865], [7.13522, 6.507272, 15.259952], [5.347061, 8.089881, 15.790961], [5.345986, 5.656371, 16.662683], [7.135262, 7.316507, 17.51902], [1.799342, 4.02059, -0.058811], [3.585327, 5.626123, 0.730387], [5.365406, 7.269687, 1.599905], [5.315903, 4.832154, 2.35122], [3.584568, 6.404737, 3.05131], [3.578401, 4.020591, 4.190655], [7.143867, 6.466762, 13.002806], [5.355714, 8.051448, 12.494583], [5.357023, 5.62208, 11.589393], [7.14601, 7.265306, 10.748025], [3.569724, 4.849952, 10.021012], [5.360064, 6.459944, 9.195366], [7.148147, 8.062166, 8.377583], [3.571849, 5.660505, 7.651309], [5.354291, 7.292236, 6.786668], [5.306828, 4.857853, 6.019492], [3.573051, 6.430756, 5.332544], [7.141773, 0.9358, 14.140334], [1.769506, 2.497844, 15.256231], [7.135378, 4.088414, 15.766618], [7.135425, 1.657152, 16.673628], [1.768192, 3.302553, 17.496798], [3.586016, 0.033432, -0.023253], [5.368101, 1.607392, 0.745414], [7.161997, 3.213403, 1.523266], [7.160487, 0.823482, 2.476406], [5.311367, 2.379245, 3.03402], [5.363988, 7.986902, 4.190754], [1.780493, 2.464293, 13.006967], [7.144021, 4.053551, 12.500275], [7.144793, 1.616138, 11.603345], [1.78072, 3.265468, 10.765242], [5.358318, 0.847212, 10.019855], [7.146993, 2.443101, 9.224695], [1.785373, 4.055871, 8.415574], [5.353944, 1.638284, 7.645623], [7.148776, 3.234845, 6.872422], [7.150913, 0.846305, 5.901814], [5.304547, 2.404558, 5.359042], [1.775498, 4.942716, 14.129082], [3.557237, 6.506764, 15.260373], [1.770229, 8.089188, 15.797261], [1.768833, 5.655111, 16.662533], [3.554975, 7.316771, 17.518952], [5.372748, 4.020203, -0.058769], [7.162409, 5.616201, 0.740286], [1.803987, 7.269471, 1.6001], [1.85124, 4.832229, 2.352994], [7.16097, 6.462437, 3.028223], [7.153768, 4.015048, 4.185794], [3.568044, 6.465552, 13.003407], [1.778401, 8.050533, 12.493775], [1.779529, 5.62202, 11.589394], [3.56939, 7.265866, 10.751189], [7.146397, 4.84807, 10.021692], [1.780794, 6.459956, 9.195224], [3.571381, 8.064678, 8.385284], [7.147759, 5.648946, 7.642283], [1.791057, 7.292412, 6.786672], [1.839792, 4.85806, 6.019628], [7.15044, 6.483149, 5.354062]]}, "relaxed_by_dft_angstrom": {"symbols": ["Cu", "Cu", "Cu", "Cu", "Cu", "Cu", "Cu", "Cu", "Cu", "Cu", "Cu", "Cu", "Cu", "Cu", "Cu", "Cu", "Cu", "Cu", "Cu", "Cu", "Cu", "Cu", "Cu", "Cu", "Cu", "Cu", "Cu", "Cu", "Cu", "Cu", "Cu", "Cu", "Cu", "Cu", "Cu", "Cu", "Cu", "Cu", "Cu", "Cu", "Cu", "Cu", "Cu", "Cu", "Cu", "Cu", "Cu", "Cu", "Cu", "Cu", "Cu", "Cu", "Cu", "Cu", "Cu", "Cu", "Cu", "Cu", "Cu", "Cu", "Cu", "Cu", "Cu", "Cu", "Cu", "Cu", "Cu", "Cu", "Cu", "Cu", "Cu", "Cu", "Cu", "Cu", "Cu", "Cu", "Te", "Cu", "Cu", "Cu", "Cu", "Cu", "Cu", "Cu", "Cu", "Cu", "Cu", "Cu"], "cell": [[7.1536, 0.0, 0.0], [0.0, 7.997968, 0.0], [1.758593, 0.866447, 18.300013]], "positions": [[3.560568, 0.924534, 14.139275], [5.347766, 2.494468, 15.256139], [3.559094, 4.085548, 15.771379], [3.557111, 1.657197, 16.665762], [5.344658, 3.306951, 17.497892], [7.162395, 0.035123, -0.019875], [1.80081, 1.610376, 0.741475], [3.584118, 3.24569, 1.555623], [3.583036, 0.798164, 2.463847], [1.862956, 2.379103, 3.032228], [1.791324, 7.996902, 4.190471], [5.354797, 2.455419, 13.011347], [3.566966, 4.046062, 12.489962], [3.568971, 1.611884, 11.603362], [5.356639, 3.261496, 10.769241], [1.782383, 0.846875, 10.023876], [3.570941, 2.450865, 9.220984], [5.357874, 4.059657, 8.420402], [1.789409, 1.64386, 7.649366], [3.573515, 3.269632, 6.830432], [3.574496, 0.824603, 5.906064], [1.844965, 2.404519, 5.362961], [5.353817, 4.932135, 14.129356], [7.136551, 6.50298, 15.257158], [5.348097, 8.087068, 15.799763], [5.3462, 5.658773, 16.657989], [7.135961, 7.314131, 17.519882], [1.798077, 4.02264, -0.064901], [3.584902, 5.628945, 0.728149], [5.367061, 7.272542, 1.601345], [5.31405, 4.837261, 2.341492], [3.583871, 6.409507, 3.052155], [3.578377, 4.024569, 4.193158], [7.144096, 6.459508, 13.003425], [5.356408, 8.043608, 12.481816], [5.356626, 5.61762, 11.592499], [7.145597, 7.261543, 10.746825], [3.56943, 4.850077, 10.026131], [5.360003, 6.460947, 9.196727], [7.148167, 8.065971, 8.380794], [3.571354, 5.664761, 7.654908], [5.354357, 7.295127, 6.785368], [5.308436, 4.863949, 6.031255], [3.573029, 6.431914, 5.332721], [7.142146, 0.92716, 14.140632], [1.766874, 2.496894, 15.251484], [7.13471, 4.08631, 15.780868], [7.134121, 1.655401, 16.669513], [1.768546, 3.3017, 17.491313], [3.585622, 0.036648, -0.025822], [5.368919, 1.612197, 0.741412], [7.161495, 3.218768, 1.514175], [7.159782, 0.827874, 2.451813], [5.304048, 2.37854, 3.032169], [5.365528, 7.995902, 4.191601], [1.781393, 2.456493, 13.006885], [7.144677, 4.04492, 12.491437], [7.144825, 1.614061, 11.60659], [1.782616, 3.262109, 10.766024], [5.357122, 0.847262, 10.02173], [7.14741, 2.44376, 9.230425], [1.785173, 4.058648, 8.417845], [5.354474, 1.644028, 7.648323], [7.149484, 3.241309, 6.885011], [7.150505, 0.849257, 5.927492], [5.303027, 2.405008, 5.362479], [1.772302, 4.93378, 14.129595], [3.556275, 6.504143, 15.25727], [1.769609, 8.086748, 15.808097], [1.768863, 5.656089, 16.66007], [3.554412, 7.316205, 17.518783], [5.373663, 4.023077, -0.060535], [7.162363, 5.620679, 0.740579], [1.801844, 7.271967, 1.601177], [1.853365, 4.836495, 2.341283], [7.161096, 6.468492, 3.031364], [7.155148, 3.99546, 4.182887], [3.567288, 6.456971, 13.003544], [1.777632, 8.042, 12.483902], [1.779568, 5.618334, 11.593084], [3.569447, 7.262338, 10.750884], [7.146996, 4.848403, 10.026424], [1.780455, 6.460697, 9.196275], [3.57142, 8.068389, 8.385597], [7.148288, 5.655359, 7.645828], [1.791151, 7.295765, 6.78466], [1.838672, 4.864211, 6.032295], [7.150596, 6.489314, 5.355021]]}}, {"cell": "Σ5(210) tilt boundary with one Te", "site": "in place of one Cu, 0.2 Å from site 1, with like sites only 2.27 Å apart, 10 neighbours at 2.39–2.89 Å and the next at 3.47", "energy_from_the_grain_eV": -1.106, "k_mesh": [5, 4, 2], "energy_eV": -583904.505629326, "stress_GPa": [[-0.0859, -0.0281, -0.0622], [-0.0281, 0.2766, -0.0528], [-0.0622, -0.0528, -2.0465]], "total_site_moment_bohr_magnetons": 0.0, "start_made_by": "relaxation in the learned potential PET-OMat", "start_angstrom": {"symbols": ["Cu", "Cu", "Cu", "Cu", "Cu", "Cu", "Cu", "Cu", "Cu", "Cu", "Cu", "Cu", "Cu", "Cu", "Cu", "Cu", "Cu", "Cu", "Cu", "Cu", "Cu", "Cu", "Cu", "Te", "Cu", "Cu", "Cu", "Cu", "Cu", "Cu", "Cu", "Cu", "Cu", "Cu", "Cu", "Cu", "Cu", "Cu", "Cu", "Cu", "Cu", "Cu", "Cu", "Cu", "Cu", "Cu", "Cu", "Cu", "Cu", "Cu", "Cu", "Cu", "Cu", "Cu", "Cu", "Cu", "Cu", "Cu", "Cu", "Cu", "Cu", "Cu", "Cu", "Cu", "Cu", "Cu", "Cu", "Cu", "Cu", "Cu", "Cu", "Cu", "Cu", "Cu", "Cu", "Cu", "Cu", "Cu", "Cu", "Cu", "Cu", "Cu", "Cu", "Cu", "Cu", "Cu", "Cu", "Cu"], "cell": [[7.1536, 0.0, 0.0], [0.0, 7.997968, 0.0], [1.758593, 0.866447, 18.300013]], "positions": [[3.564539, 0.910848, 14.119079], [5.297951, 2.562547, 15.275373], [3.557571, 4.150558, 15.89696], [3.555735, 1.742821, 16.784759], [5.348753, 3.341594, 17.583771], [7.165824, 0.074907, 0.091104], [1.795134, 1.64795, 0.839675], [3.581691, 3.29061, 1.665468], [3.579876, 0.861265, 2.58011], [1.794362, 2.451012, 3.083372], [1.791413, 7.974285, 4.213836], [5.312573, 2.431043, 12.985354], [3.5681, 4.015919, 12.353183], [3.569395, 1.573234, 11.528409], [5.360628, 3.211472, 10.697439], [1.783075, 0.809677, 9.945531], [3.571544, 2.412097, 9.137639], [5.367333, 4.020901, 8.327059], [1.784146, 1.61005, 7.584717], [3.574691, 3.255247, 6.750204], [3.575367, 0.825775, 5.853274], [1.788373, 2.413933, 5.335666], [5.222923, 4.810789, 14.059849], [7.130194, 6.635985, 15.178697], [5.247082, 8.212587, 15.925882], [5.315864, 5.685432, 16.767486], [7.131789, 7.379644, 17.663766], [1.795519, 4.056085, 0.069162], [3.5771, 5.638156, 0.835078], [5.373114, 7.299804, 1.694987], [5.370855, 4.857954, 2.572044], [3.577972, 6.442419, 3.082228], [3.579119, 3.975355, 4.208535], [7.147712, 6.355319, 12.812726], [5.361103, 8.029163, 12.410198], [5.324977, 5.574316, 11.503162], [7.147696, 7.239096, 10.647301], [3.571145, 4.799314, 9.918405], [5.355759, 6.417166, 9.123854], [7.14886, 8.028528, 8.304367], [3.572723, 5.604439, 7.576509], [5.359719, 7.256476, 6.741107], [5.36468, 4.822502, 5.856233], [3.574269, 6.410095, 5.333091], [7.141599, 1.181391, 14.130008], [1.816426, 2.565565, 15.27524], [7.133195, 4.078582, 15.832037], [7.133341, 1.736771, 16.738976], [1.761724, 3.342306, 17.583245], [3.579809, 0.07506, 0.093472], [5.373179, 1.636694, 0.825742], [7.161722, 3.290313, 1.665233], [7.161236, 0.860719, 2.58182], [5.371224, 2.447252, 3.073274], [5.365992, 7.969231, 4.211018], [1.823787, 2.431084, 12.985453], [7.145032, 3.958576, 12.429679], [7.146354, 1.578767, 11.553849], [1.780124, 3.21173, 10.697074], [5.358919, 0.809964, 9.944728], [7.148303, 2.412767, 9.146666], [1.777466, 4.020651, 8.325736], [5.361389, 1.611325, 7.582875], [7.149059, 3.252282, 6.745732], [7.150904, 0.827754, 5.845629], [5.359745, 2.412884, 5.328975], [1.90446, 4.81279, 14.056107], [3.555618, 6.536183, 15.26633], [1.865654, 8.213356, 15.920299], [1.794113, 5.686494, 16.76671], [3.554466, 7.342892, 17.598823], [5.373072, 4.05114, 0.078884], [7.1673, 5.63883, 0.837336], [1.793208, 7.296179, 1.68009], [1.793566, 4.854896, 2.565789], [7.164163, 6.441221, 3.088833], [7.155054, 3.972995, 4.207761], [3.569106, 6.447262, 12.975452], [1.777271, 8.029309, 12.411317], [1.814846, 5.575138, 11.501368], [3.571068, 7.222823, 10.690367], [7.147459, 4.806825, 9.968134], [1.787965, 6.417302, 9.123505], [3.572644, 8.023859, 8.320063], [7.149597, 5.605349, 7.593544], [1.78726, 7.256438, 6.741172], [1.784848, 4.822605, 5.8547], [7.150682, 6.409728, 5.341996]]}, "relaxed_by_dft_angstrom": {"symbols": ["Cu", "Cu", "Cu", "Cu", "Cu", "Cu", "Cu", "Cu", "Cu", "Cu", "Cu", "Cu", "Cu", "Cu", "Cu", "Cu", "Cu", "Cu", "Cu", "Cu", "Cu", "Cu", "Cu", "Te", "Cu", "Cu", "Cu", "Cu", "Cu", "Cu", "Cu", "Cu", "Cu", "Cu", "Cu", "Cu", "Cu", "Cu", "Cu", "Cu", "Cu", "Cu", "Cu", "Cu", "Cu", "Cu", "Cu", "Cu", "Cu", "Cu", "Cu", "Cu", "Cu", "Cu", "Cu", "Cu", "Cu", "Cu", "Cu", "Cu", "Cu", "Cu", "Cu", "Cu", "Cu", "Cu", "Cu", "Cu", "Cu", "Cu", "Cu", "Cu", "Cu", "Cu", "Cu", "Cu", "Cu", "Cu", "Cu", "Cu", "Cu", "Cu", "Cu", "Cu", "Cu", "Cu", "Cu", "Cu"], "cell": [[7.1536, 0.0, 0.0], [0.0, 7.997968, 0.0], [1.758593, 0.866447, 18.300013]], "positions": [[3.564206, 0.904887, 14.122826], [5.3037, 2.558969, 15.276394], [3.558338, 4.148152, 15.904928], [3.555615, 1.744532, 16.784936], [5.350013, 3.340752, 17.583731], [7.165602, 0.073082, 0.099504], [1.795414, 1.649225, 0.840461], [3.582017, 3.290722, 1.668366], [3.57963, 0.866347, 2.573253], [1.793248, 2.454446, 3.08603], [1.790594, 7.981021, 4.214651], [5.313841, 2.426924, 12.987665], [3.567863, 4.012748, 12.348975], [3.569205, 1.569068, 11.53484], [5.357749, 3.20828, 10.696299], [1.783138, 0.806809, 9.945448], [3.571846, 2.409183, 9.137724], [5.368886, 4.020746, 8.323787], [1.783399, 1.614832, 7.585531], [3.57527, 3.259316, 6.749533], [3.574848, 0.830682, 5.862713], [1.789612, 2.420727, 5.334611], [5.213121, 4.798516, 14.059071], [7.130685, 6.635972, 15.160231], [5.244402, 8.209887, 15.950278], [5.316538, 5.687391, 16.77043], [7.133499, 7.376956, 17.668421], [1.795625, 4.055235, 0.069198], [3.580191, 5.639635, 0.837562], [5.372558, 7.300135, 1.702744], [5.371382, 4.86176, 2.560677], [3.575817, 6.442599, 3.086915], [3.579719, 3.985762, 4.209794], [7.146505, 6.33613, 12.791175], [5.364112, 8.021793, 12.40101], [5.318868, 5.57081, 11.492028], [7.146893, 7.236608, 10.638532], [3.571065, 4.795216, 9.909742], [5.354014, 6.419181, 9.117557], [7.148155, 8.029402, 8.298728], [3.572878, 5.608743, 7.574871], [5.359766, 7.260684, 6.736255], [5.364858, 4.828495, 5.865672], [3.575656, 6.416625, 5.332287], [7.142483, 1.190053, 14.130782], [1.81126, 2.563715, 15.275447], [7.132569, 4.07281, 15.861364], [7.134169, 1.731224, 16.743519], [1.760583, 3.340814, 17.583424], [3.580596, 0.073822, 0.100966], [5.372348, 1.639049, 0.828741], [7.161063, 3.291318, 1.666456], [7.161312, 0.865919, 2.570288], [5.372146, 2.453493, 3.07718], [5.366889, 7.980212, 4.210379], [1.822814, 2.426565, 12.987464], [7.145453, 3.950737, 12.411386], [7.146223, 1.575419, 11.553659], [1.783059, 3.206713, 10.695367], [5.35826, 0.807548, 9.947198], [7.148303, 2.412443, 9.148542], [1.77611, 4.0204, 8.322491], [5.361778, 1.615493, 7.585026], [7.148907, 3.254533, 6.742711], [7.15088, 0.832021, 5.854081], [5.358634, 2.416286, 5.328715], [1.915822, 4.80208, 14.057641], [3.557043, 6.533487, 15.265745], [1.869443, 8.211369, 15.943233], [1.794627, 5.687215, 16.767965], [3.553374, 7.339532, 17.603933], [5.373388, 4.050944, 0.083151], [7.164484, 5.640394, 0.838833], [1.793783, 7.29585, 1.686392], [1.79207, 4.855904, 2.552515], [7.166308, 6.443267, 3.092623], [7.153389, 3.982838, 4.208475], [3.568454, 6.443026, 12.971858], [1.773896, 8.022191, 12.399967], [1.819863, 5.570416, 11.490984], [3.571253, 7.219603, 10.68882], [7.147481, 4.805206, 9.963736], [1.788979, 6.420158, 9.117745], [3.572861, 8.025549, 8.316139], [7.149187, 5.609611, 7.592782], [1.786896, 7.261066, 6.735874], [1.784437, 4.830434, 5.861775], [7.148981, 6.413937, 5.340931]]}}, {"cell": "Σ5(210) tilt boundary with one Te", "site": "in place of one Cu, 0.4 Å from site 2, 12 neighbours at 2.56–3.11 Å and the next at 3.32", "energy_from_the_grain_eV": -0.817, "k_mesh": [5, 4, 2], "energy_eV": -583904.2591603858, "stress_GPa": [[0.0232, -0.019, -0.066], [-0.019, 0.2954, 0.292], [-0.066, 0.292, -1.4995]], "total_site_moment_bohr_magnetons": 0.0, "start_made_by": "relaxation in the learned potential PET-OMat", "start_angstrom": {"symbols": ["Cu", "Cu", "Cu", "Cu", "Cu", "Cu", "Cu", "Cu", "Cu", "Cu", "Cu", "Cu", "Cu", "Cu", "Cu", "Cu", "Cu", "Cu", "Cu", "Cu", "Cu", "Cu", "Cu", "Cu", "Cu", "Cu", "Cu", "Cu", "Cu", "Cu", "Cu", "Cu", "Cu", "Cu", "Cu", "Cu", "Cu", "Cu", "Cu", "Cu", "Cu", "Cu", "Cu", "Cu", "Cu", "Cu", "Cu", "Cu", "Cu", "Cu", "Cu", "Cu", "Te", "Cu", "Cu", "Cu", "Cu", "Cu", "Cu", "Cu", "Cu", "Cu", "Cu", "Cu", "Cu", "Cu", "Cu", "Cu", "Cu", "Cu", "Cu", "Cu", "Cu", "Cu", "Cu", "Cu", "Cu", "Cu", "Cu", "Cu", "Cu", "Cu", "Cu", "Cu", "Cu", "Cu", "Cu", "Cu"], "cell": [[7.1536, 0.0, 0.0], [0.0, 7.997968, 0.0], [1.758593, 0.866447, 18.300013]], "positions": [[3.567683, 0.965156, 14.128762], [5.348358, 2.582599, 15.232708], [3.561517, 4.17672, 15.778093], [3.559033, 1.747398, 16.666214], [5.347659, 3.400302, 17.478442], [7.164262, 0.117096, -0.047342], [1.819558, 1.709217, 0.736942], [3.585714, 3.368649, 1.508299], [3.585224, 0.855278, 2.476725], [1.950626, 2.588534, 3.041213], [1.928318, 7.849853, 4.320959], [5.354085, 2.414273, 12.979708], [3.565848, 4.000917, 12.498457], [3.564834, 1.566327, 11.572298], [5.355433, 3.205487, 10.730741], [1.779418, 0.784613, 10.000887], [3.568653, 2.386635, 9.169494], [5.360795, 3.985195, 8.364924], [1.780198, 1.570598, 7.615111], [3.570946, 3.215176, 6.764992], [3.572387, 0.771938, 5.971261], [1.790313, 2.351963, 5.323143], [5.351938, 4.96222, 14.1274], [7.128898, 6.59103, 15.242418], [5.347802, 8.177909, 15.796182], [5.347755, 5.74679, 16.667968], [7.137175, 7.401198, 17.502154], [1.790439, 4.11738, -0.040901], [3.587138, 5.715393, 0.735321], [5.374603, 7.300483, 1.580732], [5.337345, 4.908774, 2.45185], [3.583654, 6.454025, 3.056128], [3.57847, 4.032954, 4.227388], [7.142593, 6.414174, 12.990624], [5.354051, 8.001821, 12.493171], [5.355953, 5.559937, 11.582539], [7.145172, 7.205327, 10.743115], [3.567843, 4.778246, 10.009748], [5.357588, 6.377119, 9.196153], [7.147286, 7.983416, 8.382171], [3.570228, 5.556406, 7.637209], [5.357312, 7.183488, 6.814564], [5.373202, 4.761932, 5.898223], [3.573768, 6.324252, 5.363518], [7.136462, 0.965412, 14.130271], [1.770727, 2.591499, 15.246901], [7.13524, 4.177719, 15.777021], [7.135717, 1.747069, 16.666352], [1.76913, 3.402986, 17.515985], [3.587955, 0.119287, -0.018174], [5.354844, 1.708725, 0.738955], [7.162779, 3.391167, 1.61051], [7.156506, 0.935852, 2.916956], [5.217522, 2.593944, 3.043212], [5.226883, 7.851507, 4.324087], [1.778621, 2.414013, 12.990407], [7.143321, 4.000432, 12.497267], [7.146096, 1.565968, 11.575666], [1.780321, 3.204706, 10.735323], [5.357765, 0.78539, 10.00231], [7.146722, 2.385905, 9.175312], [1.77911, 3.985338, 8.366212], [5.360869, 1.570411, 7.61647], [7.148817, 3.202657, 6.760042], [7.149485, 0.758498, 5.949085], [5.353507, 2.350883, 5.325254], [1.775357, 4.962031, 14.127054], [3.566379, 6.589774, 15.243268], [1.771989, 8.174577, 15.77215], [1.770018, 5.744422, 16.646872], [3.556137, 7.401715, 17.501833], [5.384694, 4.117332, -0.039416], [7.164131, 5.695748, 0.725376], [1.798213, 7.302043, 1.579181], [1.833664, 4.905659, 2.449607], [7.16536, 6.326343, 3.063411], [7.155901, 4.017483, 4.194648], [3.566681, 6.412619, 12.991872], [1.778131, 8.001708, 12.497803], [1.778066, 5.560613, 11.584001], [3.56764, 7.20449, 10.746658], [7.145715, 4.778128, 10.008606], [1.780574, 6.376917, 9.195733], [3.569987, 7.981972, 8.392328], [7.147129, 5.559907, 7.634321], [1.785713, 7.18311, 6.812887], [1.773231, 4.7633, 5.897919], [7.148063, 6.356197, 5.360419]]}, "relaxed_by_dft_angstrom": {"symbols": ["Cu", "Cu", "Cu", "Cu", "Cu", "Cu", "Cu", "Cu", "Cu", "Cu", "Cu", "Cu", "Cu", "Cu", "Cu", "Cu", "Cu", "Cu", "Cu", "Cu", "Cu", "Cu", "Cu", "Cu", "Cu", "Cu", "Cu", "Cu", "Cu", "Cu", "Cu", "Cu", "Cu", "Cu", "Cu", "Cu", "Cu", "Cu", "Cu", "Cu", "Cu", "Cu", "Cu", "Cu", "Cu", "Cu", "Cu", "Cu", "Cu", "Cu", "Cu", "Cu", "Te", "Cu", "Cu", "Cu", "Cu", "Cu", "Cu", "Cu", "Cu", "Cu", "Cu", "Cu", "Cu", "Cu", "Cu", "Cu", "Cu", "Cu", "Cu", "Cu", "Cu", "Cu", "Cu", "Cu", "Cu", "Cu", "Cu", "Cu", "Cu", "Cu", "Cu", "Cu", "Cu", "Cu", "Cu", "Cu"], "cell": [[7.1536, 0.0, 0.0], [0.0, 7.997968, 0.0], [1.758593, 0.866447, 18.300013]], "positions": [[3.566942, 0.957243, 14.126341], [5.348403, 2.576288, 15.231246], [3.561169, 4.17172, 15.786829], [3.557496, 1.743589, 16.660478], [5.348057, 3.396556, 17.477657], [7.163315, 0.115038, -0.061866], [1.814116, 1.710436, 0.73018], [3.584653, 3.364203, 1.503314], [3.584731, 0.847193, 2.44274], [1.967535, 2.583377, 3.049535], [1.944408, 7.864829, 4.327058], [5.355559, 2.413674, 12.981328], [3.566059, 3.996521, 12.483611], [3.565224, 1.564997, 11.574157], [5.354797, 3.201239, 10.728612], [1.779425, 0.782825, 10.003619], [3.568386, 2.385908, 9.169807], [5.362616, 3.988978, 8.366791], [1.77799, 1.573576, 7.618111], [3.571611, 3.226127, 6.771111], [3.572498, 0.785161, 5.984035], [1.795579, 2.365945, 5.33445], [5.354388, 4.953875, 14.12359], [7.124004, 6.579957, 15.240431], [5.348485, 8.172956, 15.802689], [5.347052, 5.742773, 16.667594], [7.136545, 7.397951, 17.498747], [1.787297, 4.117148, -0.0413], [3.585494, 5.715141, 0.735891], [5.376649, 7.296152, 1.573937], [5.336974, 4.905678, 2.443499], [3.581373, 6.453412, 3.055056], [3.576864, 4.043478, 4.234009], [7.144242, 6.41645, 12.992222], [5.355174, 7.999726, 12.484338], [5.356632, 5.55909, 11.58457], [7.146229, 7.202138, 10.740392], [3.56838, 4.779232, 10.011333], [5.357173, 6.378854, 9.19657], [7.14707, 7.986419, 8.379138], [3.570744, 5.564247, 7.639537], [5.359103, 7.188862, 6.811063], [5.377779, 4.771976, 5.907621], [3.573954, 6.327454, 5.363195], [7.136779, 0.956744, 14.129906], [1.769978, 2.583349, 15.241923], [7.135698, 4.170704, 15.788816], [7.136225, 1.743522, 16.663224], [1.769187, 3.403532, 17.508632], [3.587634, 0.123094, -0.021857], [5.359919, 1.710672, 0.733252], [7.162054, 3.389267, 1.615234], [7.154828, 0.94153, 2.933788], [5.198393, 2.589285, 3.051834], [5.209897, 7.863856, 4.328944], [1.778378, 2.413244, 12.989531], [7.144025, 3.998176, 12.478998], [7.146799, 1.563546, 11.580593], [1.782103, 3.202358, 10.733757], [5.358653, 0.783457, 10.006026], [7.147897, 2.386162, 9.180826], [1.778205, 3.988148, 8.367256], [5.364144, 1.574425, 7.621002], [7.148966, 3.208513, 6.769046], [7.150076, 0.766001, 5.947057], [5.349203, 2.365369, 5.336468], [1.772967, 4.952192, 14.127911], [3.570536, 6.582947, 15.241552], [1.770842, 8.165701, 15.773908], [1.769795, 5.744211, 16.640383], [3.555066, 7.398781, 17.499408], [5.386542, 4.117939, -0.038529], [7.162872, 5.691398, 0.722214], [1.793628, 7.298309, 1.573326], [1.830883, 4.902622, 2.438853], [7.16384, 6.318888, 3.066766], [7.156075, 4.024261, 4.203235], [3.567296, 6.410427, 12.994388], [1.778716, 7.999768, 12.485666], [1.778912, 5.558702, 11.589042], [3.568603, 7.202361, 10.748078], [7.146624, 4.779131, 10.00937], [1.782827, 6.378132, 9.197783], [3.571147, 7.984725, 8.392968], [7.148497, 5.568172, 7.638176], [1.785605, 7.188606, 6.811564], [1.769852, 4.772235, 5.907752], [7.149907, 6.360803, 5.360325]]}}, {"cell": "clean Σ9(221) tilt boundary", "dft_version": "0.2.0", "k_mesh": [4, 4, 2], "energy_eV": -636592.3994712739, "stress_GPa": [[0.9708, -0.0, -0.0], [-0.0, -0.3315, -0.0619], [-0.0, -0.0619, -0.0917]], "total_site_moment_bohr_magnetons": 0.0, "start_made_by": "relaxation in the learned potential PET-OMat", "start_angstrom": {"symbols": ["Cu", "Cu", "Cu", "Cu", "Cu", "Cu", "Cu", "Cu", "Cu", "Cu", "Cu", "Cu", "Cu", "Cu", "Cu", "Cu", "Cu", "Cu", "Cu", "Cu", "Cu", "Cu", "Cu", "Cu", "Cu", "Cu", "Cu", "Cu", "Cu", "Cu", "Cu", "Cu", "Cu", "Cu", "Cu", "Cu", "Cu", "Cu", "Cu", "Cu", "Cu", "Cu", "Cu", "Cu", "Cu", "Cu", "Cu", "Cu", "Cu", "Cu", "Cu", "Cu", "Cu", "Cu", "Cu", "Cu", "Cu", "Cu", "Cu", "Cu", "Cu", "Cu", "Cu", "Cu", "Cu", "Cu", "Cu", "Cu", "Cu", "Cu", "Cu", "Cu", "Cu", "Cu", "Cu", "Cu", "Cu", "Cu", "Cu", "Cu", "Cu", "Cu", "Cu", "Cu", "Cu", "Cu", "Cu", "Cu", "Cu", "Cu", "Cu", "Cu", "Cu", "Cu", "Cu", "Cu"], "cell": [[7.587539, -0.0, -0.0], [-0.0, 7.587539, -0.0], [-0.0, 2.402721, 19.598203]], "positions": [[5.68812, 9.375625, 15.15162], [6.95271, 3.921961, 15.783178], [5.68812, 6.052104, 16.300645], [6.95271, 8.132839, 16.919518], [5.68812, 2.650113, 17.546011], [6.95271, 4.77967, 18.116128], [5.68812, 6.873918, 18.711357], [6.95271, 8.972831, 19.317715], [0.629761, 1.107482, 0.306869], [1.894351, 3.206395, 0.913228], [0.629761, 5.300643, 1.508456], [1.894351, 7.430201, 2.078573], [0.629761, 1.947474, 2.705067], [1.894351, 4.02821, 3.323939], [0.629761, 6.158352, 3.841406], [1.894351, 0.704688, 4.472964], [6.95271, 7.332763, 14.467547], [6.95271, 3.095107, 13.490438], [5.68812, 5.159107, 13.942937], [0.629761, 6.926762, 12.363475], [6.95271, 8.973816, 11.868933], [0.629761, 3.618457, 11.425226], [6.95271, 5.651525, 10.679329], [0.629761, 7.741264, 10.023437], [6.95271, 2.33905, 9.601147], [0.629761, 4.428788, 8.945255], [6.95271, 6.461857, 8.199358], [0.629761, 1.106497, 7.755652], [6.95271, 3.153552, 7.26111], [1.894351, 4.921206, 5.681647], [0.629761, 6.985206, 6.134146], [0.629761, 2.74755, 5.157038], [0.629761, 9.375625, 15.15162], [1.894351, 3.921961, 15.783178], [0.629761, 6.052104, 16.300645], [1.894351, 8.132839, 16.919518], [0.629761, 2.650113, 17.546011], [1.894351, 4.77967, 18.116128], [0.629761, 6.873918, 18.711357], [1.894351, 8.972831, 19.317715], [3.15894, 1.107482, 0.306869], [4.42353, 3.206395, 0.913228], [3.15894, 5.300643, 1.508456], [4.42353, 7.430201, 2.078573], [3.15894, 1.947474, 2.705067], [4.42353, 4.02821, 3.323939], [3.15894, 6.158352, 3.841406], [4.42353, 0.704688, 4.472964], [1.894351, 7.332763, 14.467547], [1.894351, 3.095107, 13.490438], [0.629761, 5.159107, 13.942937], [3.15894, 6.926762, 12.363475], [1.894351, 8.973816, 11.868933], [3.15894, 3.618457, 11.425226], [1.894351, 5.651525, 10.679329], [3.15894, 7.741264, 10.023437], [1.894351, 2.33905, 9.601147], [3.15894, 4.428788, 8.945255], [1.894351, 6.461857, 8.199358], [3.15894, 1.106497, 7.755652], [1.894351, 3.153552, 7.26111], [4.42353, 4.921206, 5.681647], [3.15894, 6.985206, 6.134146], [3.15894, 2.74755, 5.157038], [3.15894, 9.375625, 15.15162], [4.42353, 3.921961, 15.783178], [3.15894, 6.052104, 16.300645], [4.42353, 8.132839, 16.919518], [3.15894, 2.650113, 17.546011], [4.42353, 4.77967, 18.116128], [3.15894, 6.873918, 18.711357], [4.42353, 8.972831, 19.317715], [5.68812, 1.107482, 0.306869], [6.95271, 3.206395, 0.913228], [5.68812, 5.300643, 1.508456], [6.95271, 7.430201, 2.078573], [5.68812, 1.947474, 2.705067], [6.95271, 4.02821, 3.323939], [5.68812, 6.158352, 3.841406], [6.95271, 0.704688, 4.472964], [4.42353, 7.332763, 14.467547], [4.42353, 3.095107, 13.490438], [3.15894, 5.159107, 13.942937], [5.68812, 6.926762, 12.363475], [4.42353, 8.973816, 11.868933], [5.68812, 3.618457, 11.425226], [4.42353, 5.651525, 10.679329], [5.68812, 7.741264, 10.023437], [4.42353, 2.33905, 9.601147], [5.68812, 4.428788, 8.945255], [4.42353, 6.461857, 8.199358], [5.68812, 1.106497, 7.755652], [4.42353, 3.153552, 7.26111], [6.95271, 4.921206, 5.681647], [5.68812, 6.985206, 6.134146], [5.68812, 2.74755, 5.157038]]}, "relaxed_by_dft_angstrom": {"symbols": ["Cu", "Cu", "Cu", "Cu", "Cu", "Cu", "Cu", "Cu", "Cu", "Cu", "Cu", "Cu", "Cu", "Cu", "Cu", "Cu", "Cu", "Cu", "Cu", "Cu", "Cu", "Cu", "Cu", "Cu", "Cu", "Cu", "Cu", "Cu", "Cu", "Cu", "Cu", "Cu", "Cu", "Cu", "Cu", "Cu", "Cu", "Cu", "Cu", "Cu", "Cu", "Cu", "Cu", "Cu", "Cu", "Cu", "Cu", "Cu", "Cu", "Cu", "Cu", "Cu", "Cu", "Cu", "Cu", "Cu", "Cu", "Cu", "Cu", "Cu", "Cu", "Cu", "Cu", "Cu", "Cu", "Cu", "Cu", "Cu", "Cu", "Cu", "Cu", "Cu", "Cu", "Cu", "Cu", "Cu", "Cu", "Cu", "Cu", "Cu", "Cu", "Cu", "Cu", "Cu", "Cu", "Cu", "Cu", "Cu", "Cu", "Cu", "Cu", "Cu", "Cu", "Cu", "Cu", "Cu"], "cell": [[7.587539, 0.0, 0.0], [0.0, 7.587539, 0.0], [0.0, 2.402721, 19.598203]], "positions": [[5.68812, 9.375625, 15.15162], [6.95271, 3.921961, 15.783178], [5.68812, 6.052104, 16.300645], [6.95271, 8.132839, 16.919518], [5.68812, 2.650113, 17.546011], [6.95271, 4.77967, 18.116128], [5.68812, 6.873918, 18.711357], [6.95271, 8.972831, 19.317715], [0.629761, 1.107482, 0.306869], [1.894351, 3.206395, 0.913228], [0.629761, 5.300643, 1.508456], [1.894351, 7.430201, 2.078573], [0.629761, 1.947474, 2.705067], [1.894351, 4.02821, 3.323939], [0.629761, 6.158352, 3.841406], [1.894351, 0.704688, 4.472964], [6.95271, 7.332763, 14.467547], [6.95271, 3.095107, 13.490438], [5.68812, 5.159107, 13.942937], [0.629761, 6.926762, 12.363475], [6.95271, 8.973816, 11.868933], [0.629761, 3.618457, 11.425226], [6.95271, 5.651525, 10.679329], [0.629761, 7.741264, 10.023437], [6.95271, 2.33905, 9.601147], [0.629761, 4.428788, 8.945255], [6.95271, 6.461857, 8.199358], [0.629761, 1.106497, 7.755652], [6.95271, 3.153552, 7.26111], [1.894351, 4.921206, 5.681647], [0.629761, 6.985206, 6.134146], [0.629761, 2.74755, 5.157038], [0.629761, 9.375625, 15.15162], [1.894351, 3.921961, 15.783178], [0.629761, 6.052104, 16.300645], [1.894351, 8.132839, 16.919518], [0.629761, 2.650113, 17.546011], [1.894351, 4.77967, 18.116128], [0.629761, 6.873918, 18.711357], [1.894351, 8.972831, 19.317715], [3.15894, 1.107482, 0.306869], [4.42353, 3.206395, 0.913228], [3.15894, 5.300643, 1.508456], [4.42353, 7.430201, 2.078573], [3.15894, 1.947474, 2.705067], [4.42353, 4.02821, 3.323939], [3.15894, 6.158352, 3.841406], [4.42353, 0.704688, 4.472964], [1.894351, 7.332763, 14.467547], [1.894351, 3.095107, 13.490438], [0.629761, 5.159107, 13.942937], [3.15894, 6.926762, 12.363475], [1.894351, 8.973816, 11.868933], [3.15894, 3.618457, 11.425226], [1.894351, 5.651525, 10.679329], [3.15894, 7.741264, 10.023437], [1.894351, 2.33905, 9.601147], [3.15894, 4.428788, 8.945255], [1.894351, 6.461857, 8.199358], [3.15894, 1.106497, 7.755652], [1.894351, 3.153552, 7.26111], [4.42353, 4.921206, 5.681647], [3.15894, 6.985206, 6.134146], [3.15894, 2.74755, 5.157038], [3.15894, 9.375625, 15.15162], [4.42353, 3.921961, 15.783178], [3.15894, 6.052104, 16.300645], [4.42353, 8.132839, 16.919518], [3.15894, 2.650113, 17.546011], [4.42353, 4.77967, 18.116128], [3.15894, 6.873918, 18.711357], [4.42353, 8.972831, 19.317715], [5.68812, 1.107482, 0.306869], [6.95271, 3.206395, 0.913228], [5.68812, 5.300643, 1.508456], [6.95271, 7.430201, 2.078573], [5.68812, 1.947474, 2.705067], [6.95271, 4.02821, 3.323939], [5.68812, 6.158352, 3.841406], [6.95271, 0.704688, 4.472964], [4.42353, 7.332763, 14.467547], [4.42353, 3.095107, 13.490438], [3.15894, 5.159107, 13.942937], [5.68812, 6.926762, 12.363475], [4.42353, 8.973816, 11.868933], [5.68812, 3.618457, 11.425226], [4.42353, 5.651525, 10.679329], [5.68812, 7.741264, 10.023437], [4.42353, 2.33905, 9.601147], [5.68812, 4.428788, 8.945255], [4.42353, 6.461857, 8.199358], [5.68812, 1.106497, 7.755652], [4.42353, 3.153552, 7.26111], [6.95271, 4.921206, 5.681647], [5.68812, 6.985206, 6.134146], [5.68812, 2.74755, 5.157038]]}}, {"cell": "Σ9(221) tilt boundary with one Te", "site": "in place of one Cu, 0.0 Å from site 2, with like sites only 2.53 Å apart, 10 neighbours at 2.52–2.69 Å and the next at 3.45", "energy_from_the_grain_eV": -0.643, "k_mesh": [4, 4, 2], "energy_eV": -636955.2028871023, "stress_GPa": [[-0.7818, -0.0, -0.0], [-0.0, -1.9526, 0.2514], [-0.0, 0.2514, -2.6863]], "total_site_moment_bohr_magnetons": 0.0, "start_made_by": "relaxation in the learned potential PET-OMat", "start_angstrom": {"symbols": ["Cu", "Cu", "Cu", "Cu", "Cu", "Cu", "Cu", "Cu", "Cu", "Cu", "Cu", "Cu", "Cu", "Cu", "Cu", "Cu", "Cu", "Cu", "Cu", "Cu", "Cu", "Cu", "Cu", "Cu", "Cu", "Cu", "Cu", "Cu", "Cu", "Cu", "Cu", "Cu", "Cu", "Cu", "Cu", "Cu", "Cu", "Cu", "Cu", "Cu", "Cu", "Cu", "Cu", "Cu", "Cu", "Cu", "Cu", "Cu", "Cu", "Cu", "Cu", "Cu", "Cu", "Cu", "Cu", "Cu", "Cu", "Cu", "Cu", "Cu", "Te", "Cu", "Cu", "Cu", "Cu", "Cu", "Cu", "Cu", "Cu", "Cu", "Cu", "Cu", "Cu", "Cu", "Cu", "Cu", "Cu", "Cu", "Cu", "Cu", "Cu", "Cu", "Cu", "Cu", "Cu", "Cu", "Cu", "Cu", "Cu", "Cu", "Cu", "Cu", "Cu", "Cu", "Cu", "Cu"], "cell": [[7.587539, 0.0, 0.0], [0.0, 7.587539, 0.0], [0.0, 2.402721, 19.598203]], "positions": [[5.689064, 9.376524, 15.167982], [6.952036, 3.928649, 15.793798], [5.689064, 6.056503, 16.306642], [6.953097, 8.141335, 16.92151], [5.689064, 2.664578, 17.541766], [6.953287, 4.793288, 18.110964], [5.689064, 6.889168, 18.701079], [6.95068, 8.993292, 19.296586], [0.629712, 1.123566, 0.284343], [1.895295, 3.221401, 0.868952], [0.627507, 5.332374, 1.460237], [1.895295, 7.446208, 2.037732], [0.628194, 1.959004, 2.658114], [1.895295, 4.061797, 3.209443], [0.612683, 6.200523, 3.792855], [1.895295, 0.712156, 4.427359], [6.950244, 7.332783, 14.497096], [6.949618, 3.089141, 13.522144], [5.689064, 5.154672, 13.95278], [0.619795, 6.915781, 12.421414], [6.953732, 8.95993, 11.913978], [0.626166, 3.594791, 11.485685], [6.94262, 5.631849, 10.756926], [0.62477, 7.690274, 10.099152], [6.938012, 2.31198, 9.655595], [0.600941, 4.429505, 9.079675], [6.951427, 6.42294, 8.20973], [0.589238, 1.025143, 7.859974], [6.883475, 3.138254, 7.259883], [1.895295, 4.998084, 5.481117], [0.632577, 7.001623, 6.131573], [0.584741, 2.793516, 4.999665], [0.63076, 9.374787, 15.160255], [1.895295, 3.928403, 15.799139], [0.630227, 6.058454, 16.306057], [1.895295, 8.140981, 16.916622], [0.629214, 2.661079, 17.537986], [1.895295, 4.791138, 18.105578], [0.629606, 6.888795, 18.693591], [1.895295, 8.99053, 19.287778], [3.160877, 1.123566, 0.284343], [4.424989, 3.228091, 0.888946], [3.163082, 5.332374, 1.460237], [4.428244, 7.455422, 2.048887], [3.162395, 1.959004, 2.658114], [4.429915, 4.07711, 3.265062], [3.177906, 6.200523, 3.792855], [4.427217, 0.719388, 4.452298], [1.895295, 7.332908, 14.492345], [1.895295, 3.105201, 13.530216], [0.62867, 5.149754, 13.969603], [3.170794, 6.915781, 12.421414], [1.895295, 8.935948, 11.984988], [3.164423, 3.594791, 11.485685], [1.895295, 5.628923, 10.783178], [3.165819, 7.690274, 10.099152], [1.895295, 2.265364, 9.756084], [3.189648, 4.429505, 9.079675], [1.895295, 6.459723, 8.247939], [3.201352, 1.025143, 7.859974], [1.895295, 3.185905, 7.222469], [4.44507, 4.946115, 5.650189], [3.158012, 7.001623, 6.131573], [3.205848, 2.793516, 4.999665], [3.159829, 9.374787, 15.160255], [4.426092, 3.928649, 15.793798], [3.160362, 6.058454, 16.306057], [4.425031, 8.141335, 16.92151], [3.161375, 2.661079, 17.537986], [4.424841, 4.793288, 18.110964], [3.160983, 6.888795, 18.693591], [4.427448, 8.993292, 19.296586], [5.689064, 1.129048, 0.292924], [6.953139, 3.228091, 0.888946], [5.689064, 5.33133, 1.479499], [6.949884, 7.455422, 2.048887], [5.689064, 1.973675, 2.680996], [6.948214, 4.07711, 3.265062], [5.689064, 6.199328, 3.817765], [6.950911, 0.719388, 4.452298], [4.427885, 7.332783, 14.497096], [4.42851, 3.089141, 13.522144], [3.161919, 5.149754, 13.969603], [5.689064, 6.933134, 12.40463], [4.424396, 8.95993, 11.913978], [5.689064, 3.594832, 11.467956], [4.435508, 5.631849, 10.756926], [5.689064, 7.70578, 10.064479], [4.440116, 2.31198, 9.655595], [5.689064, 4.418486, 8.999469], [4.426701, 6.42294, 8.20973], [5.689064, 1.064566, 7.817031], [4.494653, 3.138254, 7.259883], [6.933058, 4.946115, 5.650189], [5.689064, 7.013564, 6.134092], [5.689064, 2.782164, 5.101251]]}, "relaxed_by_dft_angstrom": {"symbols": ["Cu", "Cu", "Cu", "Cu", "Cu", "Cu", "Cu", "Cu", "Cu", "Cu", "Cu", "Cu", "Cu", "Cu", "Cu", "Cu", "Cu", "Cu", "Cu", "Cu", "Cu", "Cu", "Cu", "Cu", "Cu", "Cu", "Cu", "Cu", "Cu", "Cu", "Cu", "Cu", "Cu", "Cu", "Cu", "Cu", "Cu", "Cu", "Cu", "Cu", "Cu", "Cu", "Cu", "Cu", "Cu", "Cu", "Cu", "Cu", "Cu", "Cu", "Cu", "Cu", "Cu", "Cu", "Cu", "Cu", "Cu", "Cu", "Cu", "Cu", "Te", "Cu", "Cu", "Cu", "Cu", "Cu", "Cu", "Cu", "Cu", "Cu", "Cu", "Cu", "Cu", "Cu", "Cu", "Cu", "Cu", "Cu", "Cu", "Cu", "Cu", "Cu", "Cu", "Cu", "Cu", "Cu", "Cu", "Cu", "Cu", "Cu", "Cu", "Cu", "Cu", "Cu", "Cu", "Cu"], "cell": [[7.587539, 0.0, 0.0], [0.0, 7.587539, 0.0], [0.0, 2.402721, 19.598203]], "positions": [[5.689064, 9.380958, 15.171833], [6.949356, 3.929794, 15.791784], [5.689064, 6.056239, 16.307322], [6.954114, 8.144521, 16.922838], [5.689064, 2.664088, 17.54232], [6.953088, 4.79366, 18.112472], [5.689064, 6.889443, 18.698632], [6.951086, 8.993314, 19.300343], [0.631101, 1.120883, 0.284473], [1.895295, 3.218774, 0.870849], [0.629241, 5.330161, 1.458799], [1.895295, 7.442476, 2.040656], [0.629821, 1.953732, 2.66039], [1.895295, 4.058212, 3.209333], [0.612843, 6.195589, 3.794033], [1.895295, 0.704205, 4.43074], [6.949105, 7.332706, 14.503872], [6.94822, 3.093545, 13.517499], [5.689064, 5.160549, 13.955098], [0.617327, 6.916501, 12.424445], [6.955943, 8.967774, 11.903284], [0.626013, 3.598711, 11.478676], [6.941748, 5.638207, 10.751015], [0.625151, 7.698466, 10.104685], [6.938583, 2.315675, 9.646446], [0.602418, 4.43232, 9.080536], [6.950292, 6.432252, 8.229651], [0.585399, 1.012895, 7.86379], [6.878903, 3.136012, 7.257684], [1.895295, 4.989204, 5.479526], [0.628682, 6.986545, 6.134554], [0.581919, 2.794059, 4.98851], [0.629261, 9.381765, 15.161536], [1.895295, 3.928236, 15.79919], [0.629885, 6.059718, 16.307266], [1.895295, 8.145126, 16.913668], [0.628127, 2.662694, 17.536345], [1.895295, 4.793428, 18.106306], [0.630899, 6.889423, 18.693051], [1.895295, 8.991469, 19.285497], [3.159488, 1.120883, 0.284473], [4.424224, 3.225308, 0.888902], [3.161348, 5.330161, 1.458799], [4.429217, 7.455338, 2.052182], [3.160768, 1.953732, 2.66039], [4.430377, 4.075352, 3.262767], [3.177747, 6.195589, 3.794033], [4.426632, 0.711551, 4.455248], [1.895295, 7.33555, 14.495026], [1.895295, 3.110585, 13.526665], [0.628407, 5.154006, 13.98045], [3.173262, 6.916501, 12.424445], [1.895295, 8.938279, 11.982767], [3.164576, 3.598711, 11.478676], [1.895295, 5.636495, 10.77653], [3.165438, 7.698466, 10.104685], [1.895295, 2.266675, 9.75978], [3.188171, 4.43232, 9.080536], [1.895295, 6.463506, 8.261706], [3.20519, 1.012895, 7.86379], [1.895295, 3.16738, 7.226323], [4.446808, 4.938388, 5.634857], [3.161907, 6.986545, 6.134554], [3.208671, 2.794059, 4.98851], [3.161328, 9.381765, 15.161536], [4.428773, 3.929794, 15.791784], [3.160704, 6.059718, 16.307266], [4.424014, 8.144521, 16.922838], [3.162462, 2.662694, 17.536345], [4.425041, 4.79366, 18.112472], [3.15969, 6.889423, 18.693051], [4.427043, 8.993314, 19.300343], [5.689064, 1.128167, 0.292795], [6.953904, 3.225308, 0.888902], [5.689064, 5.326745, 1.476864], [6.948911, 7.455338, 2.052182], [5.689064, 1.971406, 2.684748], [6.947751, 4.075352, 3.262767], [5.689064, 6.199249, 3.816133], [6.951496, 0.711551, 4.455248], [4.429023, 7.332706, 14.503872], [4.429908, 3.093545, 13.517499], [3.162182, 5.154006, 13.98045], [5.689064, 6.942067, 12.403452], [4.422185, 8.967774, 11.903284], [5.689064, 3.594796, 11.452396], [4.43638, 5.638207, 10.751015], [5.689064, 7.720163, 10.06804], [4.439545, 2.315675, 9.646446], [5.689064, 4.419769, 8.994743], [4.427836, 6.432252, 8.229651], [5.689064, 1.063129, 7.81721], [4.499225, 3.136012, 7.257684], [6.93132, 4.938388, 5.634857], [5.689064, 6.999638, 6.142595], [5.689064, 2.781359, 5.095317]]}}, {"cell": "Σ9(221) tilt boundary with one Te", "site": "in place of one Cu, 0.1 Å from site 6, with like sites only 2.53 Å apart, 13 neighbours at 2.57–3.24 Å and the next at 3.75", "energy_from_the_grain_eV": -0.606, "k_mesh": [4, 4, 2], "energy_eV": -636955.2083929211, "stress_GPa": [[-0.7772, -0.0, -0.0], [-0.0, -1.751, 0.262], [-0.0, 0.262, -2.1879]], "total_site_moment_bohr_magnetons": 0.0, "start_made_by": "relaxation in the learned potential PET-OMat", "start_angstrom": {"symbols": ["Cu", "Cu", "Cu", "Cu", "Cu", "Cu", "Cu", "Cu", "Cu", "Cu", "Cu", "Cu", "Cu", "Cu", "Cu", "Cu", "Cu", "Cu", "Cu", "Cu", "Cu", "Cu", "Cu", "Cu", "Cu", "Cu", "Cu", "Cu", "Cu", "Cu", "Cu", "Cu", "Cu", "Cu", "Cu", "Cu", "Cu", "Cu", "Cu", "Cu", "Cu", "Cu", "Cu", "Cu", "Cu", "Cu", "Cu", "Cu", "Cu", "Cu", "Cu", "Cu", "Cu", "Cu", "Cu", "Cu", "Cu", "Cu", "Cu", "Cu", "Cu", "Cu", "Cu", "Cu", "Cu", "Cu", "Cu", "Cu", "Cu", "Cu", "Cu", "Cu", "Cu", "Cu", "Cu", "Cu", "Cu", "Cu", "Cu", "Cu", "Cu", "Cu", "Cu", "Cu", "Cu", "Te", "Cu", "Cu", "Cu", "Cu", "Cu", "Cu", "Cu", "Cu", "Cu", "Cu"], "cell": [[7.587539, 0.0, 0.0], [0.0, 7.587539, 0.0], [0.0, 2.402721, 19.598203]], "positions": [[5.689064, 9.347148, 15.229763], [6.957985, 3.911339, 15.852573], [5.689064, 6.070251, 16.340417], [6.954822, 8.121877, 16.965291], [5.689064, 2.646128, 17.594946], [6.953405, 4.788127, 18.147974], [5.689064, 6.8793, 18.744751], [6.954441, 8.976955, 19.348763], [0.631819, 1.117262, 0.326011], [1.895295, 3.218384, 0.922761], [0.63055, 5.312441, 1.523299], [1.895295, 7.441883, 2.091149], [0.631007, 1.967465, 2.700027], [1.895295, 4.054263, 3.32201], [0.631002, 6.171236, 3.849232], [1.895295, 0.730466, 4.458457], [6.956736, 7.343249, 14.43964], [7.008242, 3.017516, 13.606327], [5.689064, 5.152793, 14.073444], [0.648171, 6.822263, 12.339123], [6.994816, 8.876734, 11.930434], [0.696583, 3.638309, 11.44808], [6.990247, 5.728896, 10.509917], [0.645034, 7.781767, 10.02654], [6.969306, 2.348306, 9.567121], [0.634515, 4.435116, 8.821719], [6.9627, 6.521777, 8.154319], [0.637715, 1.105821, 7.763565], [6.965285, 3.097472, 7.193471], [1.895295, 4.945105, 5.706375], [0.634468, 7.021553, 6.110103], [0.633111, 2.779953, 5.110785], [0.640556, 9.340096, 15.22949], [1.895295, 3.90659, 15.827348], [0.629236, 6.059792, 16.318968], [1.895295, 8.115107, 16.963421], [0.634013, 2.64448, 17.590973], [1.895295, 4.787182, 18.133898], [0.630456, 6.875181, 18.738541], [1.895295, 8.973689, 19.347508], [3.15877, 1.117262, 0.326011], [4.424693, 3.219254, 0.928039], [3.160039, 5.312441, 1.523299], [4.423708, 7.443128, 2.094223], [3.159582, 1.967465, 2.700027], [4.424407, 4.054866, 3.324419], [3.159587, 6.171236, 3.849232], [4.423751, 0.732645, 4.464784], [1.895295, 7.328535, 14.452939], [1.895295, 3.049764, 13.544329], [0.637247, 5.139444, 14.007164], [3.142418, 6.822263, 12.339123], [1.895295, 8.944351, 11.894751], [3.094006, 3.638309, 11.44808], [1.895295, 5.649187, 10.569901], [3.145555, 7.781767, 10.02654], [1.895295, 2.373394, 9.599121], [3.156074, 4.435116, 8.821719], [1.895295, 6.496328, 8.170039], [3.152874, 1.105821, 7.763565], [1.895295, 3.106121, 7.203802], [4.424434, 4.946114, 5.705792], [3.156121, 7.021553, 6.110103], [3.157478, 2.779953, 5.110785], [3.150033, 9.340096, 15.22949], [4.420143, 3.911339, 15.852573], [3.161353, 6.059792, 16.318968], [4.423306, 8.121877, 16.965291], [3.156576, 2.64448, 17.590973], [4.424723, 4.788127, 18.147974], [3.160133, 6.875181, 18.738541], [4.423687, 8.976955, 19.348763], [5.689064, 1.116897, 0.33098], [6.953435, 3.219254, 0.928039], [5.689064, 5.314233, 1.525149], [6.95442, 7.443128, 2.094223], [5.689064, 1.966821, 2.703229], [6.953721, 4.054866, 3.324419], [5.689064, 6.172522, 3.849226], [6.954377, 0.732645, 4.464784], [4.421392, 7.343249, 14.43964], [4.369886, 3.017516, 13.606327], [3.153342, 5.139444, 14.007164], [5.689064, 6.837485, 12.346678], [4.383312, 8.876734, 11.930434], [5.689064, 3.728713, 11.523699], [4.387881, 5.728896, 10.509917], [5.689064, 7.790713, 10.026991], [4.408822, 2.348306, 9.567121], [5.689064, 4.49167, 8.704073], [4.415428, 6.521777, 8.154319], [5.689064, 1.111791, 7.751936], [4.412843, 3.097472, 7.193471], [6.953694, 4.946114, 5.705792], [5.689064, 7.020418, 6.109246], [5.689064, 2.780976, 5.113057]]}, "relaxed_by_dft_angstrom": {"symbols": ["Cu", "Cu", "Cu", "Cu", "Cu", "Cu", "Cu", "Cu", "Cu", "Cu", "Cu", "Cu", "Cu", "Cu", "Cu", "Cu", "Cu", "Cu", "Cu", "Cu", "Cu", "Cu", "Cu", "Cu", "Cu", "Cu", "Cu", "Cu", "Cu", "Cu", "Cu", "Cu", "Cu", "Cu", "Cu", "Cu", "Cu", "Cu", "Cu", "Cu", "Cu", "Cu", "Cu", "Cu", "Cu", "Cu", "Cu", "Cu", "Cu", "Cu", "Cu", "Cu", "Cu", "Cu", "Cu", "Cu", "Cu", "Cu", "Cu", "Cu", "Cu", "Cu", "Cu", "Cu", "Cu", "Cu", "Cu", "Cu", "Cu", "Cu", "Cu", "Cu", "Cu", "Cu", "Cu", "Cu", "Cu", "Cu", "Cu", "Cu", "Cu", "Cu", "Cu", "Cu", "Cu", "Te", "Cu", "Cu", "Cu", "Cu", "Cu", "Cu", "Cu", "Cu", "Cu", "Cu"], "cell": [[7.587539, 0.0, 0.0], [0.0, 7.587539, 0.0], [0.0, 2.402721, 19.598203]], "positions": [[5.689064, 9.353303, 15.234126], [6.957967, 3.912983, 15.848236], [5.689064, 6.070318, 16.338075], [6.955133, 8.126377, 16.965594], [5.689064, 2.6501, 17.591529], [6.95379, 4.790602, 18.148133], [5.689064, 6.880645, 18.740756], [6.954501, 8.981608, 19.347346], [0.63246, 1.117645, 0.323935], [1.895295, 3.219078, 0.92356], [0.629131, 5.313237, 1.521637], [1.895295, 7.441579, 2.089488], [0.631094, 1.963391, 2.7018], [1.895295, 4.052702, 3.317591], [0.6323, 6.170768, 3.848504], [1.895295, 0.722128, 4.458084], [6.956485, 7.345226, 14.4508], [7.012747, 3.015998, 13.605544], [5.689064, 5.1582, 14.06947], [0.652353, 6.846531, 12.34924], [6.996472, 8.882279, 11.909946], [0.700417, 3.618844, 11.430443], [6.99244, 5.738317, 10.527045], [0.646102, 7.778061, 10.021271], [6.967947, 2.336658, 9.557069], [0.63505, 4.429494, 8.848491], [6.962614, 6.51546, 8.163629], [0.63811, 1.10451, 7.756332], [6.965094, 3.107922, 7.200039], [1.895295, 4.936315, 5.690469], [0.634161, 7.007615, 6.115256], [0.633729, 2.778427, 5.109656], [0.642428, 9.34409, 15.230106], [1.895295, 3.911118, 15.82176], [0.627771, 6.060807, 16.320599], [1.895295, 8.119979, 16.964676], [0.635491, 2.647637, 17.587675], [1.895295, 4.791274, 18.133577], [0.630438, 6.877931, 18.737309], [1.895295, 8.974438, 19.347276], [3.158129, 1.117645, 0.323935], [4.424027, 3.219219, 0.929234], [3.161459, 5.313237, 1.521637], [4.423433, 7.443569, 2.09607], [3.159495, 1.963391, 2.7018], [4.424307, 4.052026, 3.320925], [3.15829, 6.170768, 3.848504], [4.422983, 0.725078, 4.467518], [1.895295, 7.319411, 14.472206], [1.895295, 3.062817, 13.539569], [0.635698, 5.147837, 14.007757], [3.138236, 6.846531, 12.34924], [1.895295, 8.956678, 11.887734], [3.090172, 3.618844, 11.430443], [1.895295, 5.649463, 10.591719], [3.144487, 7.778061, 10.021271], [1.895295, 2.358979, 9.589728], [3.155539, 4.429494, 8.848491], [1.895295, 6.487741, 8.180738], [3.152479, 1.10451, 7.756332], [1.895295, 3.118107, 7.213309], [4.424255, 4.936713, 5.683366], [3.156428, 7.007615, 6.115256], [3.15686, 2.778427, 5.109656], [3.148162, 9.34409, 15.230106], [4.420161, 3.912983, 15.848236], [3.162818, 6.060807, 16.320599], [4.422995, 8.126377, 16.965594], [3.155098, 2.647637, 17.587675], [4.424338, 4.790602, 18.148133], [3.160151, 6.877931, 18.737309], [4.423627, 8.981608, 19.347346], [5.689064, 1.11838, 0.330618], [6.954102, 3.219219, 0.929234], [5.689064, 5.313825, 1.520134], [6.954695, 7.443569, 2.09607], [5.689064, 1.963422, 2.706137], [6.953821, 4.052026, 3.320925], [5.689064, 6.171346, 3.845788], [6.955145, 0.725078, 4.467518], [4.421643, 7.345226, 14.4508], [4.365381, 3.015998, 13.605544], [3.154891, 5.147837, 14.007757], [5.689064, 6.861372, 12.353518], [4.381656, 8.882279, 11.909946], [5.689064, 3.730399, 11.523529], [4.385688, 5.738317, 10.527045], [5.689064, 7.782338, 10.017391], [4.410181, 2.336658, 9.557069], [5.689064, 4.487722, 8.725977], [4.415514, 6.51546, 8.163629], [5.689064, 1.110613, 7.743898], [4.413034, 3.107922, 7.200039], [6.953873, 4.936713, 5.683366], [5.689064, 7.005568, 6.11237], [5.689064, 2.775998, 5.112995]]}}, {"cell": "Σ9(221) tilt boundary with one Te", "site": "in place of one Cu, 0.2 Å from site 5, with like sites only 2.53 Å apart, 13 neighbours at 2.58–3.31 Å and the next at 3.72", "energy_from_the_grain_eV": -0.581, "k_mesh": [4, 4, 2], "energy_eV": -636955.1815788884, "stress_GPa": [[-0.7184, -0.0, -0.0], [-0.0, -1.7978, -0.2792], [-0.0, -0.2792, -2.2103]], "total_site_moment_bohr_magnetons": 0.0, "start_made_by": "relaxation in the learned potential PET-OMat", "start_angstrom": {"symbols": ["Cu", "Cu", "Cu", "Cu", "Cu", "Cu", "Cu", "Cu", "Cu", "Cu", "Cu", "Cu", "Cu", "Cu", "Cu", "Cu", "Cu", "Cu", "Cu", "Cu", "Cu", "Cu", "Cu", "Cu", "Cu", "Cu", "Cu", "Cu", "Cu", "Cu", "Cu", "Cu", "Cu", "Cu", "Cu", "Cu", "Cu", "Cu", "Cu", "Cu", "Cu", "Cu", "Cu", "Cu", "Cu", "Cu", "Cu", "Cu", "Cu", "Cu", "Cu", "Cu", "Cu", "Cu", "Cu", "Cu", "Cu", "Cu", "Cu", "Cu", "Cu", "Cu", "Cu", "Cu", "Cu", "Cu", "Cu", "Cu", "Cu", "Cu", "Cu", "Cu", "Cu", "Cu", "Cu", "Cu", "Cu", "Cu", "Cu", "Cu", "Cu", "Cu", "Cu", "Cu", "Cu", "Cu", "Cu", "Cu", "Cu", "Cu", "Cu", "Cu", "Cu", "Cu", "Cu", "Te"], "cell": [[7.587539, 0.0, 0.0], [0.0, 7.587539, 0.0], [0.0, 2.402721, 19.598203]], "positions": [[5.689064, 9.35911, 15.144402], [6.954823, 3.914069, 15.773997], [5.689064, 6.027077, 16.294159], [6.953664, 8.112083, 16.910284], [5.689064, 2.627125, 17.517311], [6.954929, 4.755721, 18.096198], [5.689064, 6.846165, 18.684322], [6.954275, 8.939791, 19.285079], [0.634184, 1.078985, 0.276145], [1.895295, 3.184128, 0.8796], [0.635342, 5.266849, 1.482438], [1.895295, 7.393288, 2.044595], [0.640112, 1.926468, 2.653212], [1.895295, 3.996263, 3.314804], [0.642281, 6.12078, 3.819667], [1.895295, 0.682248, 4.411464], [6.954408, 7.312209, 14.503939], [6.956058, 3.09211, 13.512092], [5.689064, 5.156754, 13.920518], [0.632254, 7.00344, 12.414482], [6.952504, 9.008929, 11.877362], [0.633129, 3.661811, 11.473446], [6.955259, 5.707053, 10.771336], [0.628146, 7.76795, 10.036904], [6.957756, 2.383162, 9.657442], [0.640973, 4.509948, 9.056173], [6.955806, 6.486508, 8.198728], [0.637168, 1.157161, 7.783552], [7.011816, 3.283533, 7.399357], [1.895295, 4.94731, 5.676361], [0.647667, 7.04765, 6.136693], [0.696827, 2.725775, 5.196795], [0.63088, 9.359173, 15.150324], [1.895295, 3.913974, 15.774396], [0.63141, 6.02791, 16.296606], [1.895295, 8.113688, 16.91686], [0.631134, 2.630101, 17.526989], [1.895295, 4.75699, 18.100242], [0.630972, 6.849836, 18.690858], [1.895295, 8.945727, 19.297513], [3.156405, 1.078985, 0.276145], [4.420452, 3.180898, 0.871716], [3.155247, 5.266849, 1.482438], [4.421353, 7.381153, 2.019161], [3.150477, 1.926468, 2.653212], [4.409585, 4.017769, 3.273417], [3.148308, 6.12078, 3.819667], [4.378365, 0.595543, 4.352618], [1.895295, 7.313059, 14.50589], [1.895295, 3.085354, 13.510915], [0.632471, 5.159553, 13.91562], [3.158335, 7.00344, 12.414482], [1.895295, 9.014068, 11.855683], [3.15746, 3.661811, 11.473446], [1.895295, 5.714909, 10.770031], [3.162443, 7.76795, 10.036904], [1.895295, 2.386734, 9.628435], [3.149616, 4.509948, 9.056173], [1.895295, 6.501415, 8.212587], [3.153422, 1.157161, 7.783552], [1.895295, 3.251837, 7.331319], [4.385262, 5.006259, 5.706171], [3.142922, 7.04765, 6.136693], [3.093763, 2.725775, 5.196795], [3.159709, 9.359173, 15.150324], [4.423305, 3.914069, 15.773997], [3.159179, 6.02791, 16.296606], [4.424464, 8.112083, 16.910284], [3.159455, 2.630101, 17.526989], [4.4232, 4.755721, 18.096198], [3.159617, 6.849836, 18.690858], [4.423854, 8.939791, 19.285079], [5.689064, 1.070137, 0.25309], [6.957676, 3.180898, 0.871716], [5.689064, 5.263706, 1.471715], [6.956775, 7.381153, 2.019161], [5.689064, 1.896483, 2.586317], [6.968543, 4.017769, 3.273417], [5.689064, 6.121257, 3.816676], [6.999763, 0.595543, 4.352618], [4.42372, 7.312209, 14.503939], [4.42207, 3.09211, 13.512092], [3.158118, 5.159553, 13.91562], [5.689064, 6.994551, 12.4196], [4.425624, 9.008929, 11.877362], [5.689064, 3.661554, 11.477539], [4.422869, 5.707053, 10.771336], [5.689064, 7.753284, 10.05848], [4.420372, 2.383162, 9.657442], [5.689064, 4.501771, 9.053985], [4.422322, 6.486508, 8.198728], [5.689064, 1.146903, 7.850297], [4.366312, 3.283533, 7.399357], [6.992866, 5.006259, 5.706171], [5.689064, 7.040818, 6.140581], [5.689064, 2.621051, 5.291534]]}, "relaxed_by_dft_angstrom": {"symbols": ["Cu", "Cu", "Cu", "Cu", "Cu", "Cu", "Cu", "Cu", "Cu", "Cu", "Cu", "Cu", "Cu", "Cu", "Cu", "Cu", "Cu", "Cu", "Cu", "Cu", "Cu", "Cu", "Cu", "Cu", "Cu", "Cu", "Cu", "Cu", "Cu", "Cu", "Cu", "Cu", "Cu", "Cu", "Cu", "Cu", "Cu", "Cu", "Cu", "Cu", "Cu", "Cu", "Cu", "Cu", "Cu", "Cu", "Cu", "Cu", "Cu", "Cu", "Cu", "Cu", "Cu", "Cu", "Cu", "Cu", "Cu", "Cu", "Cu", "Cu", "Cu", "Cu", "Cu", "Cu", "Cu", "Cu", "Cu", "Cu", "Cu", "Cu", "Cu", "Cu", "Cu", "Cu", "Cu", "Cu", "Cu", "Cu", "Cu", "Cu", "Cu", "Cu", "Cu", "Cu", "Cu", "Cu", "Cu", "Cu", "Cu", "Cu", "Cu", "Cu", "Cu", "Cu", "Cu", "Te"], "cell": [[7.587539, 0.0, 0.0], [0.0, 7.587539, 0.0], [0.0, 2.402721, 19.598203]], "positions": [[5.689064, 9.364287, 15.143981], [6.955127, 3.914374, 15.77124], [5.689064, 6.026436, 16.297819], [6.952126, 8.113836, 16.909237], [5.689064, 2.629394, 17.515593], [6.955371, 4.755296, 18.097658], [5.689064, 6.845665, 18.685317], [6.954768, 8.939585, 19.283742], [0.633893, 1.07791, 0.276443], [1.895295, 3.178806, 0.88505], [0.635401, 5.267027, 1.476448], [1.895295, 7.397071, 2.048755], [0.640187, 1.922298, 2.659638], [1.895295, 3.999989, 3.307576], [0.643838, 6.122835, 3.818369], [1.895295, 0.679172, 4.421257], [6.953795, 7.311893, 14.507213], [6.956581, 3.098173, 13.506761], [5.689064, 5.161538, 13.927874], [0.633075, 7.004817, 12.41436], [6.952414, 9.013616, 11.874192], [0.634646, 3.663721, 11.464297], [6.956608, 5.710447, 10.76449], [0.627336, 7.774132, 10.043338], [6.956607, 2.383148, 9.652634], [0.642342, 4.509401, 9.051536], [6.956902, 6.490737, 8.213585], [0.637473, 1.149215, 7.79048], [7.015315, 3.281144, 7.399483], [1.895295, 4.937967, 5.667828], [0.651712, 7.032875, 6.145704], [0.70049, 2.73623, 5.181817], [0.629752, 9.363897, 15.15308], [1.895295, 3.915091, 15.7746], [0.63086, 6.029457, 16.298854], [1.895295, 8.117419, 16.918862], [0.631301, 2.630689, 17.52489], [1.895295, 4.757981, 18.101104], [0.630506, 6.847293, 18.690138], [1.895295, 8.946424, 19.299112], [3.156696, 1.07791, 0.276443], [4.421547, 3.176784, 0.876464], [3.155188, 5.267027, 1.476448], [4.421388, 7.382252, 2.023926], [3.150403, 1.922298, 2.659638], [4.407831, 4.020809, 3.264998], [3.146751, 6.122835, 3.818369], [4.380854, 0.584974, 4.362258], [1.895295, 7.313203, 14.512503], [1.895295, 3.08846, 13.509542], [0.633275, 5.1637, 13.926219], [3.157514, 7.004817, 12.41436], [1.895295, 9.01954, 11.850161], [3.155943, 3.663721, 11.464297], [1.895295, 5.716796, 10.7646], [3.163253, 7.774132, 10.043338], [1.895295, 2.386995, 9.62063], [3.148247, 4.509401, 9.051536], [1.895295, 6.513537, 8.233053], [3.153116, 1.149215, 7.79048], [1.895295, 3.239822, 7.324584], [4.378075, 5.000858, 5.69265], [3.138878, 7.032875, 6.145704], [3.0901, 2.73623, 5.181817], [3.160838, 9.363897, 15.15308], [4.423001, 3.914374, 15.77124], [3.159729, 6.029457, 16.298854], [4.426002, 8.113836, 16.909237], [3.159288, 2.630689, 17.52489], [4.422758, 4.755296, 18.097658], [3.160084, 6.847293, 18.690138], [4.42336, 8.939585, 19.283742], [5.689064, 1.065714, 0.253616], [6.956581, 3.176784, 0.876464], [5.689064, 5.262782, 1.468911], [6.95674, 7.382252, 2.023926], [5.689064, 1.89208, 2.587655], [6.970297, 4.020809, 3.264998], [5.689064, 6.120903, 3.815474], [6.997275, 0.584974, 4.362258], [4.424333, 7.311893, 14.507213], [4.421547, 3.098173, 13.506761], [3.157314, 5.1637, 13.926219], [5.689064, 6.99538, 12.41544], [4.425715, 9.013616, 11.874192], [5.689064, 3.663846, 11.468484], [4.42152, 5.710447, 10.76449], [5.689064, 7.760664, 10.060548], [4.421521, 2.383148, 9.652634], [5.689064, 4.502366, 9.053345], [4.421226, 6.490737, 8.213585], [5.689064, 1.139914, 7.846921], [4.362813, 3.281144, 7.399483], [7.000054, 5.000858, 5.69265], [5.689064, 7.01588, 6.148505], [5.689064, 2.627137, 5.287839]]}}, {"cell": "clean Σ5(100) twist boundary", "dft_version": "0.2.0", "k_mesh": [4, 4, 2], "energy_eV": -663116.5369925527, "stress_GPa": [[1.9178, -0.0, -0.0], [-0.0, 1.9178, -0.0], [-0.0, -0.0, 0.3681]], "total_site_moment_bohr_magnetons": 0.0, "start_made_by": "relaxation in the learned potential PET-OMat", "start_angstrom": {"symbols": ["Cu", "Cu", "Cu", "Cu", "Cu", "Cu", "Cu", "Cu", "Cu", "Cu", "Cu", "Cu", "Cu", "Cu", "Cu", "Cu", "Cu", "Cu", "Cu", "Cu", "Cu", "Cu", "Cu", "Cu", "Cu", "Cu", "Cu", "Cu", "Cu", "Cu", "Cu", "Cu", "Cu", "Cu", "Cu", "Cu", "Cu", "Cu", "Cu", "Cu", "Cu", "Cu", "Cu", "Cu", "Cu", "Cu", "Cu", "Cu", "Cu", "Cu", "Cu", "Cu", "Cu", "Cu", "Cu", "Cu", "Cu", "Cu", "Cu", "Cu", "Cu", "Cu", "Cu", "Cu", "Cu", "Cu", "Cu", "Cu", "Cu", "Cu", "Cu", "Cu", "Cu", "Cu", "Cu", "Cu", "Cu", "Cu", "Cu", "Cu", "Cu", "Cu", "Cu", "Cu", "Cu", "Cu", "Cu", "Cu", "Cu", "Cu", "Cu", "Cu", "Cu", "Cu", "Cu", "Cu", "Cu", "Cu", "Cu", "Cu"], "cell": [[7.587539, -2.52918, 0.0], [2.52918, 7.587539, 0.0], [0.0, 0.0, 18.470154]], "positions": [[7.261656, 2.404228, 14.941692], [2.287667, 2.34322, 14.941692], [2.275986, 4.945088, 14.718425], [9.851844, 5.017777, 14.941692], [7.407034, -0.10159, 14.941692], [8.618643, 3.662441, 16.676034], [3.520868, 3.698556, 16.676034], [6.051698, 1.131611, 16.676034], [1.011396, 1.151319, 16.74681], [8.616992, 1.171027, 16.676034], [9.851674, 4.936952, 0.010568], [7.326209, -0.10142, 0.010568], [7.342481, 2.404058, 0.010568], [2.287837, 2.424045, 0.010568], [2.275986, 4.945088, 0.010568], [1.011396, 1.151319, 1.74448], [8.616992, 1.171027, 1.815255], [8.618643, 3.662441, 1.815255], [3.520868, 3.698556, 1.815255], [6.051698, 1.131611, 1.815255], [2.287667, 2.34322, 3.549598], [2.275986, 4.945088, 3.772865], [4.793484, 2.488598, 3.549598], [7.407034, -0.10159, 3.549598], [7.261656, 2.404228, 3.549598], [8.144241, 2.110033, 12.784675], [2.581862, 3.225805, 12.784675], [9.557648, 4.135192, 12.784675], [6.524449, 0.192605, 12.784675], [1.011396, 1.151319, 13.007942], [2.275986, 4.945088, 10.979556], [4.32593, 3.430202, 11.050332], [6.320052, 1.936674, 11.050332], [8.348638, 0.365964, 11.050332], [7.81358, 3.930795, 11.050332], [6.58921, 0.144246, 9.245645], [1.011396, 1.151319, 9.245645], [8.07948, 2.158392, 9.245645], [2.533503, 3.161043, 9.245645], [9.606008, 4.199954, 9.245645], [8.348638, 0.365964, 7.440958], [2.755221, 1.401616, 7.440958], [2.275986, 4.945088, 7.511734], [4.32593, 3.430202, 7.440958], [6.320052, 1.936674, 7.440958], [2.581862, 3.225805, 5.706615], [9.557648, 4.135192, 5.706615], [6.524449, 0.192605, 5.706615], [1.011396, 1.151319, 5.483348], [8.144241, 2.110033, 5.706615], [2.203297, -0.124952, 14.941692], [7.346026, 4.872399, 14.941692], [4.805165, -0.113271, 14.718425], [4.793484, 2.488598, 14.941692], [4.877854, 4.956769, 14.941692], [3.560284, 1.133261, 16.676034], [6.050047, -1.359803, 16.676034], [3.522518, 6.18997, 16.676034], [6.069755, 3.680498, 16.74681], [6.087813, 6.229386, 16.676034], [4.793315, 2.407773, 0.010568], [4.797029, 4.956939, 0.010568], [2.284122, -0.125121, 0.010568], [7.346196, 4.953224, 0.010568], [4.805165, -0.113271, 0.010568], [6.069755, 3.680498, 1.74448], [6.087813, 6.229386, 1.815255], [3.560284, 1.133261, 1.815255], [6.050047, -1.359803, 1.815255], [3.522518, 6.18997, 1.815255], [7.346026, 4.872399, 3.549598], [4.805165, -0.113271, 3.772865], [9.851844, 5.017777, 3.549598], [4.877854, 4.956769, 3.549598], [2.203297, -0.124952, 3.549598], [3.085882, -0.419147, 12.784675], [7.640221, 5.754985, 12.784675], [4.499289, 1.606012, 12.784675], [3.995269, 5.250964, 12.784675], [6.069755, 3.680498, 13.007942], [4.805165, -0.113271, 10.979556], [6.85511, -1.628157, 11.050332], [3.790872, 6.995033, 11.050332], [5.819459, 5.424323, 11.050332], [2.755221, 1.401616, 11.050332], [4.060031, 5.202605, 9.245645], [6.069755, 3.680498, 9.245645], [3.021121, -0.370788, 9.245645], [7.591862, 5.690223, 9.245645], [4.547649, 1.670774, 9.245645], [5.819459, 5.424323, 7.440958], [7.81358, 3.930795, 7.440958], [4.805165, -0.113271, 7.511734], [6.85511, -1.628157, 7.440958], [3.790872, 6.995033, 7.440958], [7.640221, 5.754985, 5.706615], [4.499289, 1.606012, 5.706615], [3.995269, 5.250964, 5.706615], [6.069755, 3.680498, 5.483348], [3.085882, -0.419147, 5.706615]]}, "relaxed_by_dft_angstrom": {"symbols": ["Cu", "Cu", "Cu", "Cu", "Cu", "Cu", "Cu", "Cu", "Cu", "Cu", "Cu", "Cu", "Cu", "Cu", "Cu", "Cu", "Cu", "Cu", "Cu", "Cu", "Cu", "Cu", "Cu", "Cu", "Cu", "Cu", "Cu", "Cu", "Cu", "Cu", "Cu", "Cu", "Cu", "Cu", "Cu", "Cu", "Cu", "Cu", "Cu", "Cu", "Cu", "Cu", "Cu", "Cu", "Cu", "Cu", "Cu", "Cu", "Cu", "Cu", "Cu", "Cu", "Cu", "Cu", "Cu", "Cu", "Cu", "Cu", "Cu", "Cu", "Cu", "Cu", "Cu", "Cu", "Cu", "Cu", "Cu", "Cu", "Cu", "Cu", "Cu", "Cu", "Cu", "Cu", "Cu", "Cu", "Cu", "Cu", "Cu", "Cu", "Cu", "Cu", "Cu", "Cu", "Cu", "Cu", "Cu", "Cu", "Cu", "Cu", "Cu", "Cu", "Cu", "Cu", "Cu", "Cu", "Cu", "Cu", "Cu", "Cu"], "cell": [[7.587539, -2.52918, 0.0], [2.52918, 7.587539, 0.0], [0.0, 0.0, 18.470154]], "positions": [[7.261656, 2.404228, 14.941692], [2.287667, 2.34322, 14.941692], [2.275986, 4.945088, 14.718425], [9.851844, 5.017777, 14.941692], [7.407034, -0.10159, 14.941692], [8.618643, 3.662441, 16.676035], [3.520868, 3.698556, 16.676035], [6.051698, 1.131611, 16.676035], [1.011396, 1.151319, 16.74681], [8.616992, 1.171027, 16.676035], [9.851674, 4.936952, 0.010568], [7.326209, -0.10142, 0.010568], [7.342481, 2.404058, 0.010568], [2.287836, 2.424045, 0.010568], [2.275986, 4.945088, 0.010568], [1.011396, 1.151319, 1.744479], [8.616992, 1.171027, 1.815255], [8.618643, 3.662441, 1.815255], [3.520868, 3.698556, 1.815255], [6.051698, 1.131611, 1.815255], [2.287667, 2.34322, 3.549598], [2.275986, 4.945088, 3.772865], [4.793484, 2.488598, 3.549598], [7.407034, -0.10159, 3.549598], [7.261656, 2.404228, 3.549598], [8.144241, 2.110032, 12.784675], [2.581862, 3.225805, 12.784675], [9.557649, 4.135192, 12.784675], [6.524449, 0.192605, 12.784675], [1.011396, 1.151319, 13.007942], [2.275986, 4.945088, 10.979556], [4.32593, 3.430202, 11.050332], [6.320052, 1.936674, 11.050332], [8.348638, 0.365964, 11.050332], [7.81358, 3.930795, 11.050332], [6.58921, 0.144246, 9.245645], [1.011396, 1.151319, 9.245645], [8.07948, 2.158392, 9.245645], [2.533503, 3.161043, 9.245645], [9.606008, 4.199954, 9.245645], [8.348638, 0.365964, 7.440958], [2.755221, 1.401616, 7.440958], [2.275986, 4.945088, 7.511733], [4.32593, 3.430202, 7.440958], [6.320052, 1.936674, 7.440958], [2.581862, 3.225805, 5.706615], [9.557649, 4.135192, 5.706615], [6.524449, 0.192605, 5.706615], [1.011396, 1.151319, 5.483348], [8.144241, 2.110032, 5.706615], [2.203297, -0.124952, 14.941692], [7.346026, 4.872399, 14.941692], [4.805165, -0.113271, 14.718425], [4.793484, 2.488598, 14.941692], [4.877854, 4.956769, 14.941692], [3.560283, 1.133261, 16.676035], [6.050047, -1.359803, 16.676035], [3.522518, 6.18997, 16.676035], [6.069755, 3.680498, 16.74681], [6.087813, 6.229386, 16.676035], [4.793315, 2.407773, 0.010568], [4.797029, 4.956939, 0.010568], [2.284122, -0.125122, 0.010568], [7.346196, 4.953224, 0.010568], [4.805165, -0.113271, 0.010568], [6.069755, 3.680498, 1.744479], [6.087813, 6.229386, 1.815255], [3.560283, 1.133261, 1.815255], [6.050047, -1.359803, 1.815255], [3.522518, 6.18997, 1.815255], [7.346026, 4.872399, 3.549598], [4.805165, -0.113271, 3.772865], [9.851844, 5.017777, 3.549598], [4.877854, 4.956769, 3.549598], [2.203297, -0.124952, 3.549598], [3.085882, -0.419147, 12.784675], [7.640221, 5.754985, 12.784675], [4.499289, 1.606012, 12.784675], [3.995269, 5.250964, 12.784675], [6.069755, 3.680498, 13.007942], [4.805165, -0.113271, 10.979556], [6.85511, -1.628158, 11.050332], [3.790872, 6.995033, 11.050332], [5.819459, 5.424323, 11.050332], [2.755221, 1.401616, 11.050332], [4.060031, 5.202605, 9.245645], [6.069755, 3.680498, 9.245645], [3.02112, -0.370788, 9.245645], [7.591862, 5.690223, 9.245645], [4.547648, 1.670774, 9.245645], [5.819459, 5.424323, 7.440958], [7.81358, 3.930795, 7.440958], [4.805165, -0.113271, 7.511733], [6.85511, -1.628158, 7.440958], [3.790872, 6.995033, 7.440958], [7.640221, 5.754985, 5.706615], [4.499289, 1.606012, 5.706615], [3.995269, 5.250964, 5.706615], [6.069755, 3.680498, 5.483348], [3.085882, -0.419147, 5.706615]]}}, {"cell": "Σ5(100) twist boundary with one Te", "site": "in place of one Cu, 0.0 Å from site 2, 12 neighbours at 2.71–2.74 Å and the next at 3.53", "energy_from_the_grain_eV": -0.927, "k_mesh": [4, 4, 2], "energy_eV": -663479.6882364142, "stress_GPa": [[0.3939, 0.0, 0.0], [0.0, 0.3939, -0.0], [0.0, -0.0, -1.3539]], "total_site_moment_bohr_magnetons": 0.0, "start_made_by": "relaxation in the learned potential PET-OMat", "start_angstrom": {"symbols": ["Cu", "Cu", "Cu", "Cu", "Cu", "Cu", "Cu", "Cu", "Cu", "Cu", "Cu", "Cu", "Cu", "Cu", "Cu", "Cu", "Cu", "Cu", "Cu", "Cu", "Cu", "Te", "Cu", "Cu", "Cu", "Cu", "Cu", "Cu", "Cu", "Cu", "Cu", "Cu", "Cu", "Cu", "Cu", "Cu", "Cu", "Cu", "Cu", "Cu", "Cu", "Cu", "Cu", "Cu", "Cu", "Cu", "Cu", "Cu", "Cu", "Cu", "Cu", "Cu", "Cu", "Cu", "Cu", "Cu", "Cu", "Cu", "Cu", "Cu", "Cu", "Cu", "Cu", "Cu", "Cu", "Cu", "Cu", "Cu", "Cu", "Cu", "Cu", "Cu", "Cu", "Cu", "Cu", "Cu", "Cu", "Cu", "Cu", "Cu", "Cu", "Cu", "Cu", "Cu", "Cu", "Cu", "Cu", "Cu", "Cu", "Cu", "Cu", "Cu", "Cu", "Cu", "Cu", "Cu", "Cu", "Cu", "Cu", "Cu"], "cell": [[7.587539, -2.52918, 0.0], [2.52918, 7.587539, 0.0], [0.0, 0.0, 18.470154]], "positions": [[7.260247, 2.407503, 14.933483], [2.288577, 2.344562, 14.933483], [2.276703, 4.948557, 14.715343], [9.852367, 5.023372, 14.933483], [7.410999, -0.097973, 14.93268], [8.621121, 3.666558, 16.655355], [3.519824, 3.701376, 16.655355], [6.050205, 1.134996, 16.652828], [1.012113, 1.154788, 16.725711], [8.617061, 1.176256, 16.655355], [9.857935, 4.948997, -0.023122], [7.319987, -0.098463, -0.02559], [7.334622, 2.41307, -0.023122], [2.28301, 2.418938, -0.023122], [2.276703, 4.948557, -0.019412], [1.012113, 1.154788, 1.724923], [8.573834, 1.147718, 1.743649], [8.592583, 3.709785, 1.743649], [3.548362, 3.658149, 1.743649], [6.038936, 1.137982, 1.781679], [2.282093, 2.251061, 3.571722], [2.276703, 4.948557, 3.808563], [4.773237, 2.458062, 3.537378], [7.373747, -0.077157, 3.537378], [7.166746, 2.413987, 3.571722], [8.148368, 2.113489, 12.789724], [2.582591, 3.232683, 12.789724], [9.558353, 4.135251, 12.789724], [6.523972, 0.201495, 12.790767], [1.012113, 1.154788, 13.011257], [2.276703, 4.948557, 10.990766], [4.325856, 3.433789, 11.067017], [6.320427, 1.943098, 11.070035], [8.349473, 0.370224, 11.067017], [7.815089, 3.934146, 11.067017], [6.58609, 0.146344, 9.281225], [1.012113, 1.154788, 9.277215], [8.077885, 2.160577, 9.27372], [2.535503, 3.1622, 9.27372], [9.605441, 4.205734, 9.27372], [8.341434, 0.360388, 7.489121], [2.769133, 1.392194, 7.487717], [2.276703, 4.948557, 7.549739], [4.335692, 3.425749, 7.489121], [6.307878, 1.926947, 7.487717], [2.568311, 3.156822, 5.79626], [9.572634, 4.211112, 5.79626], [6.525933, 0.181443, 5.725028], [1.012113, 1.154788, 5.516792], [8.072507, 2.127769, 5.79626], [2.200765, -0.121632, 14.93268], [7.346892, 4.87262, 14.93268], [4.805882, -0.109802, 14.711279], [4.794053, 2.495315, 14.93268], [4.880698, 4.960432, 14.933483], [3.561084, 1.13452, 16.652828], [6.050681, -1.354125, 16.652828], [3.523884, 6.191678, 16.655355], [6.070472, 3.683967, 16.725711], [6.09074, 6.232938, 16.652828], [4.794543, 2.404302, -0.02559], [4.806322, 4.954864, -0.023122], [2.291778, -0.121142, -0.02559], [7.346402, 4.963632, -0.02559], [4.805882, -0.109802, -0.02179], [6.070472, 3.683967, 1.724923], [6.102008, 6.229952, 1.781679], [3.558098, 1.123252, 1.781679], [6.053667, -1.342856, 1.781679], [3.567111, 6.220216, 1.743649], [7.367707, 4.909872, 3.537378], [4.805882, -0.109802, 3.775523], [9.858852, 5.116873, 3.571722], [4.974199, 4.953947, 3.571722], [2.238018, -0.142447, 3.537378], [3.087792, -0.4211, 12.790767], [7.64636, 5.759647, 12.790767], [4.494585, 1.608288, 12.790767], [3.992577, 5.254446, 12.789724], [6.070472, 3.683967, 13.011257], [4.805882, -0.109802, 11.003591], [6.858783, -1.624347, 11.070035], [3.791471, 6.99771, 11.067017], [5.820518, 5.424837, 11.070035], [2.752982, 1.404742, 11.070035], [4.06306, 5.207358, 9.27372], [6.070472, 3.683967, 9.277215], [3.025675, -0.365949, 9.281225], [7.591209, 5.697529, 9.281225], [4.549736, 1.670405, 9.281225], [5.833066, 5.440988, 7.487717], [7.805253, 3.942186, 7.489121], [4.805882, -0.109802, 7.539818], [6.842631, -1.611798, 7.487717], [3.799511, 7.007546, 7.489121], [7.626308, 5.757686, 5.725028], [4.514637, 1.610248, 5.725028], [4.068438, 5.240165, 5.79626], [6.070472, 3.683967, 5.516792], [3.085832, -0.401048, 5.725028]]}, "relaxed_by_dft_angstrom": {"symbols": ["Cu", "Cu", "Cu", "Cu", "Cu", "Cu", "Cu", "Cu", "Cu", "Cu", "Cu", "Cu", "Cu", "Cu", "Cu", "Cu", "Cu", "Cu", "Cu", "Cu", "Cu", "Te", "Cu", "Cu", "Cu", "Cu", "Cu", "Cu", "Cu", "Cu", "Cu", "Cu", "Cu", "Cu", "Cu", "Cu", "Cu", "Cu", "Cu", "Cu", "Cu", "Cu", "Cu", "Cu", "Cu", "Cu", "Cu", "Cu", "Cu", "Cu", "Cu", "Cu", "Cu", "Cu", "Cu", "Cu", "Cu", "Cu", "Cu", "Cu", "Cu", "Cu", "Cu", "Cu", "Cu", "Cu", "Cu", "Cu", "Cu", "Cu", "Cu", "Cu", "Cu", "Cu", "Cu", "Cu", "Cu", "Cu", "Cu", "Cu", "Cu", "Cu", "Cu", "Cu", "Cu", "Cu", "Cu", "Cu", "Cu", "Cu", "Cu", "Cu", "Cu", "Cu", "Cu", "Cu", "Cu", "Cu", "Cu", "Cu"], "cell": [[7.587539, -2.52918, 0.0], [2.52918, 7.587539, 0.0], [0.0, 0.0, 18.470154]], "positions": [[7.260547, 2.408396, 14.930734], [2.287684, 2.344862, 14.930734], [2.276703, 4.948557, 14.72048], [9.85326, 5.023072, 14.930734], [7.410677, -0.095914, 14.930604], [8.619313, 3.667606, 16.652885], [3.521632, 3.700328, 16.652885], [6.047451, 1.139774, 16.646934], [1.012113, 1.154788, 16.721881], [8.616013, 1.174448, 16.652885], [9.859366, 4.950556, -0.027333], [7.315239, -0.094939, -0.032232], [7.333063, 2.414501, -0.027333], [2.281579, 2.417379, -0.027333], [2.276703, 4.948557, -0.029077], [1.012113, 1.154788, 1.717346], [8.565439, 1.147175, 1.734721], [8.592039, 3.71818, 1.734721], [3.548905, 3.649755, 1.734721], [6.033233, 1.141915, 1.782056], [2.269995, 2.240138, 3.574056], [2.276703, 4.948557, 3.790622], [4.764419, 2.454634, 3.54168], [7.370319, -0.068339, 3.54168], [7.155822, 2.426085, 3.574056], [8.15008, 2.112994, 12.789806], [2.583086, 3.234395, 12.789806], [9.557859, 4.133539, 12.789806], [6.525299, 0.200297, 12.790061], [1.012113, 1.154788, 13.009645], [2.276703, 4.948557, 10.986698], [4.325425, 3.436035, 11.068377], [6.320501, 1.941361, 11.071647], [8.351719, 0.370655, 11.068377], [7.81552, 3.9319, 11.068377], [6.588853, 0.14466, 9.286206], [1.012113, 1.154788, 9.281693], [8.076911, 2.159037, 9.274687], [2.537043, 3.161226, 9.274687], [9.603902, 4.206708, 9.274687], [8.342985, 0.357062, 7.492193], [2.772342, 1.392382, 7.493304], [2.276703, 4.948557, 7.55287], [4.339018, 3.427301, 7.492193], [6.308066, 1.923738, 7.493304], [2.575023, 3.158199, 5.802284], [9.565922, 4.209735, 5.802284], [6.523822, 0.176428, 5.73117], [1.012113, 1.154788, 5.528765], [8.073884, 2.121057, 5.802284], [2.201087, -0.123691, 14.930604], [7.348951, 4.872942, 14.930604], [4.805882, -0.109802, 14.710617], [4.791994, 2.494993, 14.930604], [4.880398, 4.959539, 14.930734], [3.556306, 1.131766, 16.646934], [6.055459, -1.351371, 16.646934], [3.524932, 6.193487, 16.652885], [6.070472, 3.683967, 16.721881], [6.093494, 6.22816, 16.646934], [4.791019, 2.399554, -0.032232], [4.807881, 4.953433, -0.027333], [2.296526, -0.124666, -0.032232], [7.349926, 4.96838, -0.032232], [4.805882, -0.109802, -0.028802], [6.070472, 3.683967, 1.717346], [6.107712, 6.226019, 1.782056], [3.554165, 1.117548, 1.782056], [6.0576, -1.337153, 1.782056], [3.575505, 6.22076, 1.734721], [7.376526, 4.9133, 3.54168], [4.805882, -0.109802, 3.77552], [9.870949, 5.127797, 3.574056], [4.985122, 4.94185, 3.574056], [2.241446, -0.151266, 3.54168], [3.086466, -0.419902, 12.790061], [7.645162, 5.75832, 12.790061], [4.495783, 1.609614, 12.790061], [3.990865, 5.25494, 12.789806], [6.070472, 3.683967, 13.009645], [4.805882, -0.109802, 11.004382], [6.857046, -1.624421, 11.071647], [3.789225, 6.997279, 11.068377], [5.820443, 5.426573, 11.071647], [2.754719, 1.404817, 11.071647], [4.064034, 5.208897, 9.274687], [6.070472, 3.683967, 9.281693], [3.022912, -0.364265, 9.286206], [7.589525, 5.694766, 9.286206], [4.55142, 1.673168, 9.286206], [5.832878, 5.444196, 7.493304], [7.801927, 3.940634, 7.492193], [4.805882, -0.109802, 7.55058], [6.839423, -1.611986, 7.493304], [3.797959, 7.010872, 7.492193], [7.621292, 5.759797, 5.73117], [4.519652, 1.608137, 5.73117], [4.067061, 5.246877, 5.802284], [6.070472, 3.683967, 5.528765], [3.087943, -0.396032, 5.73117]]}}, {"cell": "Σ5(100) twist boundary with one Te", "site": "in place of one Cu, 0.2 Å from site 4, 12 neighbours at 2.69–2.75 Å and the next at 3.54", "energy_from_the_grain_eV": -0.902, "k_mesh": [4, 4, 2], "energy_eV": -663479.6600347802, "stress_GPa": [[-0.1067, 0.0, 0.0], [0.0, -0.1067, 0.0], [0.0, 0.0, -1.3953]], "total_site_moment_bohr_magnetons": 0.0, "start_made_by": "relaxation in the learned potential PET-OMat", "start_angstrom": {"symbols": ["Cu", "Cu", "Cu", "Cu", "Cu", "Cu", "Cu", "Cu", "Cu", "Cu", "Cu", "Cu", "Cu", "Cu", "Cu", "Cu", "Cu", "Cu", "Cu", "Cu", "Cu", "Cu", "Cu", "Cu", "Cu", "Cu", "Cu", "Cu", "Cu", "Cu", "Cu", "Cu", "Cu", "Cu", "Cu", "Cu", "Cu", "Cu", "Cu", "Cu", "Cu", "Cu", "Cu", "Cu", "Cu", "Cu", "Cu", "Cu", "Cu", "Cu", "Cu", "Cu", "Cu", "Cu", "Cu", "Cu", "Cu", "Cu", "Cu", "Cu", "Cu", "Cu", "Cu", "Cu", "Cu", "Cu", "Cu", "Cu", "Cu", "Cu", "Cu", "Cu", "Cu", "Cu", "Cu", "Cu", "Cu", "Cu", "Cu", "Cu", "Cu", "Cu", "Cu", "Cu", "Cu", "Cu", "Cu", "Cu", "Cu", "Cu", "Cu", "Cu", "Te", "Cu", "Cu", "Cu", "Cu", "Cu", "Cu", "Cu"], "cell": [[7.587539, -2.52918, 0.0], [2.52918, 7.587539, 0.0], [0.0, 0.0, 18.470154]], "positions": [[7.257699, 2.405547, 14.974786], [2.290534, 2.342013, 14.974786], [2.276704, 4.948557, 14.74925], [9.850412, 5.025921, 14.974786], [7.410081, -0.098626, 14.975298], [8.621625, 3.664923, 16.692959], [3.519321, 3.703011, 16.692959], [6.05048, 1.132499, 16.699637], [1.012114, 1.154788, 16.766029], [8.618697, 1.17676, 16.692959], [9.856434, 4.93633, 0.01573], [7.332785, -0.098401, 0.016198], [7.34729, 2.411569, 0.01573], [2.284512, 2.431605, 0.01573], [2.276704, 4.948557, 0.019704], [1.012114, 1.154788, 1.759044], [8.616384, 1.170522, 1.814167], [8.615388, 3.667236, 1.814167], [3.525559, 3.700699, 1.814167], [6.073125, 1.158842, 1.790275], [2.259054, 2.379601, 3.526837], [2.276704, 4.948557, 3.762659], [4.775738, 2.484751, 3.595869], [7.400436, -0.079657, 3.595869], [7.295286, 2.437027, 3.526837], [8.144235, 2.11923, 12.82993], [2.576851, 3.228549, 12.82993], [9.564095, 4.139385, 12.82993], [6.523458, 0.203658, 12.832315], [1.012114, 1.154788, 13.04997], [2.276704, 4.948557, 11.043482], [4.322558, 3.431454, 11.111587], [6.317854, 1.943559, 11.103143], [8.347139, 0.373523, 11.111587], [7.818388, 3.936481, 11.111587], [6.613796, 0.163069, 9.313287], [1.012114, 1.154788, 9.316385], [8.094893, 2.179032, 9.309577], [2.517049, 3.179207, 9.309577], [9.623897, 4.188727, 9.309577], [8.29765, 0.416645, 7.453588], [2.645735, 1.467483, 7.508335], [2.276704, 4.948557, 7.553763], [4.279436, 3.381964, 7.453588], [6.383169, 2.050346, 7.508335], [2.484929, 3.254752, 5.723583], [9.656018, 4.113182, 5.723583], [6.054434, 1.16006, 5.248017], [1.012114, 1.154788, 5.516577], [8.170438, 2.211152, 5.723583], [2.201685, -0.120978, 14.975298], [7.346239, 4.873539, 14.975298], [4.805883, -0.109802, 14.753308], [4.794707, 2.494396, 14.975298], [4.883248, 4.962388, 14.974786], [3.563582, 1.134794, 16.699637], [6.048185, -1.354399, 16.699637], [3.52225, 6.191175, 16.692959], [6.070473, 3.683967, 16.766029], [6.090467, 6.235435, 16.699637], [4.794482, 2.4171, 0.016198], [4.793656, 4.956366, 0.01573], [2.278981, -0.121203, 0.016198], [7.346464, 4.950835, 0.016198], [4.805883, -0.109802, 0.034252], [6.070473, 3.683967, 1.759044], [6.067821, 6.209092, 1.790275], [3.537239, 1.15744, 1.790275], [6.074528, -1.377044, 1.790275], [3.524562, 6.197412, 1.814167], [7.365209, 4.883184, 3.595869], [4.805883, -0.109802, 3.508317], [9.881893, 4.988334, 3.526837], [4.84566, 4.930907, 3.526837], [2.21133, -0.139948, 3.595869], [3.088309, -0.423263, 12.832315], [7.648524, 5.760162, 12.832315], [4.492423, 1.607772, 12.832315], [3.996712, 5.248705, 12.82993], [6.070473, 3.683967, 13.04997], [4.805883, -0.109802, 11.039166], [6.859245, -1.621773, 11.103143], [3.793807, 6.994412, 11.111587], [5.823093, 5.424375, 11.103143], [2.752522, 1.402168, 11.103143], [4.046054, 5.188903, 9.309577], [6.070473, 3.683967, 9.316385], [2.99797, -0.382674, 9.313287], [7.607935, 5.669824, 9.313287], [4.533012, 1.698111, 9.313287], [5.757778, 5.317588, 7.508335], [7.861511, 3.98597, 7.453588], [4.805883, -0.109802, 7.267606], [6.966032, -1.687088, 7.508335], [3.843297, 6.951289, 7.453588], [8.604925, 6.229186, 5.248017], [3.536021, 1.138748, 5.248017], [3.970509, 5.156782, 5.723583], [6.070473, 3.683967, 5.516577], [3.557333, -1.379664, 5.248017]]}, "relaxed_by_dft_angstrom": {"symbols": ["Cu", "Cu", "Cu", "Cu", "Cu", "Cu", "Cu", "Cu", "Cu", "Cu", "Cu", "Cu", "Cu", "Cu", "Cu", "Cu", "Cu", "Cu", "Cu", "Cu", "Cu", "Cu", "Cu", "Cu", "Cu", "Cu", "Cu", "Cu", "Cu", "Cu", "Cu", "Cu", "Cu", "Cu", "Cu", "Cu", "Cu", "Cu", "Cu", "Cu", "Cu", "Cu", "Cu", "Cu", "Cu", "Cu", "Cu", "Cu", "Cu", "Cu", "Cu", "Cu", "Cu", "Cu", "Cu", "Cu", "Cu", "Cu", "Cu", "Cu", "Cu", "Cu", "Cu", "Cu", "Cu", "Cu", "Cu", "Cu", "Cu", "Cu", "Cu", "Cu", "Cu", "Cu", "Cu", "Cu", "Cu", "Cu", "Cu", "Cu", "Cu", "Cu", "Cu", "Cu", "Cu", "Cu", "Cu", "Cu", "Cu", "Cu", "Cu", "Cu", "Te", "Cu", "Cu", "Cu", "Cu", "Cu", "Cu", "Cu"], "cell": [[7.587539, -2.52918, 0.0], [2.52918, 7.587539, 0.0], [0.0, 0.0, 18.470154]], "positions": [[7.256707, 2.402727, 14.977654], [2.293354, 2.341021, 14.977654], [2.276704, 4.948557, 14.751737], [9.847593, 5.026913, 14.977654], [7.410672, -0.100314, 14.977161], [8.619622, 3.664095, 16.690284], [3.521325, 3.703839, 16.690284], [6.049078, 1.131925, 16.702151], [1.012114, 1.154788, 16.769594], [8.619525, 1.174756, 16.690284], [9.854968, 4.935059, 0.01244], [7.334188, -0.095401, 0.015399], [7.348561, 2.410102, 0.01244], [2.285979, 2.432876, 0.01244], [2.276704, 4.948557, 0.011723], [1.012114, 1.154788, 1.751711], [8.618896, 1.170456, 1.809128], [8.615322, 3.664724, 1.809128], [3.525625, 3.70321, 1.809128], [6.074713, 1.162633, 1.786857], [2.259136, 2.381619, 3.526458], [2.276704, 4.948557, 3.75988], [4.780635, 2.481848, 3.579449], [7.397533, -0.084554, 3.579449], [7.297304, 2.436945, 3.526458], [8.141414, 2.128168, 12.833656], [2.567913, 3.225729, 12.833656], [9.573034, 4.142206, 12.833656], [6.524648, 0.206879, 12.837023], [1.012114, 1.154788, 13.050084], [2.276704, 4.948557, 11.045315], [4.314213, 3.431785, 11.116943], [6.313002, 1.945573, 11.109112], [8.347471, 0.381868, 11.116943], [7.826733, 3.936149, 11.116943], [6.617927, 0.170573, 9.324908], [1.012114, 1.154788, 9.32236], [8.09105, 2.185348, 9.311136], [2.510733, 3.175364, 9.311136], [9.630213, 4.19257, 9.311136], [8.300712, 0.423251, 7.464307], [2.635644, 1.465008, 7.502855], [2.276704, 4.948557, 7.559779], [4.27283, 3.385027, 7.464307], [6.380693, 2.060437, 7.502855], [2.478575, 3.254971, 5.727508], [9.662371, 4.112964, 5.727508], [6.057885, 1.157468, 5.232937], [1.012114, 1.154788, 5.507787], [8.170656, 2.217506, 5.727508], [2.201095, -0.11929, 14.977161], [7.344551, 4.872948, 14.977161], [4.805883, -0.109802, 14.751808], [4.796395, 2.494986, 14.977161], [4.88424, 4.965207, 14.977654], [3.564156, 1.133392, 16.702151], [6.04761, -1.352997, 16.702151], [3.521422, 6.193178, 16.690284], [6.070473, 3.683967, 16.769594], [6.091869, 6.23601, 16.702151], [4.791482, 2.418502, 0.015399], [4.792385, 4.957832, 0.01244], [2.277579, -0.124204, 0.015399], [7.349465, 4.949432, 0.015399], [4.805883, -0.109802, 0.040217], [6.070473, 3.683967, 1.751711], [6.066233, 6.205301, 1.786857], [3.533448, 1.159028, 1.786857], [6.078319, -1.378632, 1.786857], [3.522051, 6.197478, 1.809128], [7.360312, 4.886087, 3.579449], [4.805883, -0.109802, 3.495269], [9.881811, 4.986316, 3.526458], [4.843642, 4.930989, 3.526458], [2.214233, -0.135051, 3.579449], [3.087119, -0.426484, 12.837023], [7.651745, 5.758972, 12.837023], [4.489202, 1.608962, 12.837023], [3.999532, 5.239766, 12.833656], [6.070473, 3.683967, 13.050084], [4.805883, -0.109802, 11.049602], [6.861258, -1.616921, 11.109112], [3.793476, 6.986067, 11.116943], [5.827945, 5.422362, 11.109112], [2.750508, 1.397316, 11.109112], [4.049897, 5.182587, 9.311136], [6.070473, 3.683967, 9.32236], [2.99384, -0.390177, 9.324908], [7.615438, 5.665693, 9.324908], [4.525508, 1.702241, 9.324908], [5.760253, 5.307497, 7.502855], [7.868116, 3.982908, 7.464307], [4.805883, -0.109802, 7.270119], [6.976123, -1.684612, 7.502855], [3.840234, 6.944684, 7.464307], [8.602334, 6.225735, 5.232937], [3.538613, 1.142199, 5.232937], [3.97029, 5.150429, 5.727508], [6.070473, 3.683967, 5.507787], [3.553882, -1.377073, 5.232937]]}}, {"cell": "Σ5(100) twist boundary with one Te", "site": "in place of one Cu, 0.2 Å from site 1, with like sites only 2.35 Å apart, 10 neighbours at 2.49–2.84 Å and the next at 3.15", "energy_from_the_grain_eV": -0.852, "k_mesh": [4, 4, 2], "energy_eV": -663479.614343303, "stress_GPa": [[0.3176, -0.0764, -0.0991], [-0.0764, 0.2769, -0.2732], [-0.0991, -0.2732, -1.3338]], "total_site_moment_bohr_magnetons": 0.0, "start_made_by": "relaxation in the learned potential PET-OMat", "start_angstrom": {"symbols": ["Cu", "Cu", "Cu", "Cu", "Cu", "Cu", "Cu", "Cu", "Cu", "Cu", "Cu", "Cu", "Cu", "Cu", "Cu", "Cu", "Cu", "Cu", "Cu", "Cu", "Cu", "Cu", "Cu", "Cu", "Cu", "Cu", "Cu", "Cu", "Cu", "Cu", "Cu", "Cu", "Cu", "Cu", "Cu", "Cu", "Cu", "Cu", "Cu", "Cu", "Cu", "Cu", "Cu", "Cu", "Cu", "Cu", "Cu", "Cu", "Cu", "Cu", "Cu", "Cu", "Cu", "Te", "Cu", "Cu", "Cu", "Cu", "Cu", "Cu", "Cu", "Cu", "Cu", "Cu", "Cu", "Cu", "Cu", "Cu", "Cu", "Cu", "Cu", "Cu", "Cu", "Cu", "Cu", "Cu", "Cu", "Cu", "Cu", "Cu", "Cu", "Cu", "Cu", "Cu", "Cu", "Cu", "Cu", "Cu", "Cu", "Cu", "Cu", "Cu", "Cu", "Cu", "Cu", "Cu", "Cu", "Cu", "Cu", "Cu"], "cell": [[7.587539, -2.52918, 0.0], [2.52918, 7.587539, 0.0], [0.0, 0.0, 18.470154]], "positions": [[7.439974, 2.467855, 15.013157], [2.151204, 2.512616, 14.984895], [2.331573, 5.053876, 14.738139], [9.922954, 5.079073, 14.948029], [7.361629, -0.043903, 14.943883], [8.703153, 3.746981, 16.742078], [3.535794, 3.848192, 16.727596], [6.08635, 1.189929, 16.730174], [1.011856, 1.245218, 16.795412], [8.627529, 1.248219, 16.769089], [9.895658, 5.022611, 0.060068], [7.338184, -0.020447, 0.062015], [7.369371, 2.495798, 0.057415], [2.313882, 2.521375, 0.062955], [2.331229, 5.04111, 0.057157], [1.029383, 1.241376, 1.780331], [8.643458, 1.257468, 1.835167], [8.664677, 3.744258, 1.840082], [3.562917, 3.793044, 1.85599], [6.077839, 1.216177, 1.859875], [2.311921, 2.42599, 3.543566], [2.299532, 4.980935, 3.783492], [4.813328, 2.5655, 3.588628], [7.447692, 0.003447, 3.597398], [7.297363, 2.507361, 3.549476], [8.130505, 2.007457, 12.799389], [2.514524, 3.106572, 12.715698], [9.501182, 4.093122, 12.81018], [6.523613, 0.069217, 12.733796], [0.992226, 1.101979, 12.985934], [2.22611, 4.866901, 10.961329], [4.287688, 3.335552, 11.009767], [6.309295, 1.854292, 11.028869], [8.310047, 0.286887, 11.004165], [7.804092, 3.85744, 11.018575], [6.552781, 0.065108, 9.221498], [0.972842, 1.06333, 9.219661], [8.046813, 2.081271, 9.223151], [2.496541, 3.076183, 9.226836], [9.572851, 4.11538, 9.221901], [8.314433, 0.289898, 7.441393], [2.725479, 1.315482, 7.433498], [2.233742, 4.871393, 7.499446], [4.296078, 3.344075, 7.445931], [6.28664, 1.859775, 7.424926], [2.549371, 3.154894, 5.734864], [9.517896, 4.071713, 5.686418], [6.483605, 0.096017, 5.728869], [1.007238, 1.118486, 5.496418], [8.109828, 2.007316, 5.684272], [2.248049, 0.066065, 14.97035], [7.480423, 4.900479, 14.947893], [4.797771, -0.231277, 14.689477], [4.791067, 2.586763, 14.831111], [5.029973, 5.248232, 14.831811], [3.536918, 1.224338, 16.767497], [6.086983, -1.299297, 16.713112], [3.599913, 6.30176, 16.692181], [6.151672, 3.814558, 16.791701], [6.140002, 6.330661, 16.719093], [4.828157, 2.509289, 0.05449], [4.842991, 5.055697, 0.046068], [2.308374, -0.033486, 0.061395], [7.3934, 5.04131, 0.060236], [4.835256, -0.024212, 0.052098], [6.091982, 3.771471, 1.780418], [6.12183, 6.315534, 1.839937], [3.597129, 1.223762, 1.839681], [6.086235, -1.273722, 1.856256], [3.56301, 6.275337, 1.862885], [7.380937, 4.944807, 3.549505], [4.827578, -0.078642, 3.784077], [9.879386, 5.092226, 3.587434], [4.928463, 5.066049, 3.601362], [2.246168, -0.014118, 3.552193], [2.991232, -0.564005, 12.804147], [7.593446, 5.709923, 12.738293], [4.450442, 1.434129, 12.665029], [3.919273, 5.131869, 12.731079], [6.158859, 3.690318, 12.892534], [4.762026, -0.215967, 10.933415], [6.827063, -1.717115, 11.013438], [3.733346, 6.903715, 11.035271], [5.772249, 5.345324, 11.002845], [2.696349, 1.284832, 11.007992], [4.013872, 5.119358, 9.225266], [6.040728, 3.594176, 9.229171], [2.971688, -0.461733, 9.221303], [7.561113, 5.60726, 9.217253], [4.514928, 1.585053, 9.233926], [5.782318, 5.343315, 7.444063], [7.784225, 3.845302, 7.42724], [4.759026, -0.182746, 7.506406], [6.826097, -1.710492, 7.434305], [3.753067, 6.916934, 7.416052], [7.600955, 5.68954, 5.736736], [4.461969, 1.542489, 5.690734], [3.956704, 5.148523, 5.728204], [6.065119, 3.642154, 5.499119], [3.048208, -0.519986, 5.689001]]}, "relaxed_by_dft_angstrom": {"symbols": ["Cu", "Cu", "Cu", "Cu", "Cu", "Cu", "Cu", "Cu", "Cu", "Cu", "Cu", "Cu", "Cu", "Cu", "Cu", "Cu", "Cu", "Cu", "Cu", "Cu", "Cu", "Cu", "Cu", "Cu", "Cu", "Cu", "Cu", "Cu", "Cu", "Cu", "Cu", "Cu", "Cu", "Cu", "Cu", "Cu", "Cu", "Cu", "Cu", "Cu", "Cu", "Cu", "Cu", "Cu", "Cu", "Cu", "Cu", "Cu", "Cu", "Cu", "Cu", "Cu", "Cu", "Te", "Cu", "Cu", "Cu", "Cu", "Cu", "Cu", "Cu", "Cu", "Cu", "Cu", "Cu", "Cu", "Cu", "Cu", "Cu", "Cu", "Cu", "Cu", "Cu", "Cu", "Cu", "Cu", "Cu", "Cu", "Cu", "Cu", "Cu", "Cu", "Cu", "Cu", "Cu", "Cu", "Cu", "Cu", "Cu", "Cu", "Cu", "Cu", "Cu", "Cu", "Cu", "Cu", "Cu", "Cu", "Cu", "Cu"], "cell": [[7.587539, -2.52918, 0.0], [2.52918, 7.587539, 0.0], [0.0, 0.0, 18.470154]], "positions": [[7.446674, 2.464006, 15.011355], [2.142906, 2.521002, 14.981558], [2.331705, 5.057751, 14.741731], [9.925692, 5.07689, 14.947535], [7.358737, -0.050601, 14.946579], [8.708045, 3.744925, 16.744978], [3.53291, 3.852897, 16.732346], [6.086659, 1.187439, 16.733869], [1.009403, 1.247347, 16.802265], [8.624599, 1.248666, 16.771914], [9.896552, 5.021176, 0.065753], [7.335586, -0.022251, 0.068003], [7.370746, 2.490668, 0.05983], [2.312604, 2.524859, 0.065498], [2.332108, 5.0421, 0.064009], [1.028124, 1.243965, 1.784352], [8.643622, 1.254073, 1.840865], [8.663925, 3.739288, 1.843598], [3.565355, 3.79253, 1.857639], [6.077581, 1.216366, 1.861609], [2.313221, 2.425309, 3.547434], [2.302656, 4.981282, 3.784077], [4.81494, 2.559871, 3.584981], [7.444251, 0.000367, 3.599524], [7.298619, 2.505149, 3.550305], [8.134145, 2.005901, 12.793484], [2.51128, 3.108575, 12.705769], [9.503384, 4.087168, 12.809431], [6.523353, 0.073091, 12.731672], [0.988743, 1.103567, 12.981305], [2.229165, 4.866681, 10.950693], [4.287343, 3.333946, 11.003342], [6.310689, 1.852413, 11.025461], [8.308923, 0.286683, 10.997255], [7.808347, 3.857342, 11.017608], [6.554622, 0.065457, 9.21672], [0.971116, 1.061945, 9.214556], [8.045321, 2.082135, 9.219488], [2.497492, 3.072682, 9.225009], [9.572736, 4.117837, 9.216731], [8.316254, 0.292237, 7.440172], [2.726635, 1.314531, 7.432804], [2.234161, 4.87, 7.501138], [4.296425, 3.344993, 7.448675], [6.284339, 1.858685, 7.425192], [2.552167, 3.15674, 5.736006], [9.518261, 4.070434, 5.689255], [6.483044, 0.097593, 5.729847], [1.007215, 1.11916, 5.497087], [8.10885, 2.010044, 5.68531], [2.2487, 0.078559, 14.971793], [7.481366, 4.89858, 14.94919], [4.794224, -0.233113, 14.6988], [4.787483, 2.604097, 14.822197], [5.037218, 5.269694, 14.827253], [3.532968, 1.227705, 16.775804], [6.085496, -1.302169, 16.716171], [3.60225, 6.30664, 16.693866], [6.156375, 3.811786, 16.799268], [6.140279, 6.333384, 16.724471], [4.826987, 2.508537, 0.058919], [4.843882, 5.057801, 0.046406], [2.307287, -0.032881, 0.067128], [7.397825, 5.038874, 0.062554], [4.834777, -0.024858, 0.055888], [6.092997, 3.770893, 1.780192], [6.123153, 6.310802, 1.842697], [3.592817, 1.222373, 1.83945], [6.085101, -1.278305, 1.860257], [3.565827, 6.277919, 1.865827], [7.379795, 4.939805, 3.553051], [4.825801, -0.077688, 3.781667], [9.879196, 5.087633, 3.589195], [4.927156, 5.062589, 3.601374], [2.246511, -0.015623, 3.553695], [2.988635, -0.572878, 12.806783], [7.59855, 5.715713, 12.74338], [4.444298, 1.426641, 12.654674], [3.919613, 5.12455, 12.722919], [6.162459, 3.698462, 12.878492], [4.762359, -0.219819, 10.927567], [6.827411, -1.71653, 11.012008], [3.729774, 6.903143, 11.033463], [5.771392, 5.34722, 10.997934], [2.691295, 1.28145, 11.007125], [4.015934, 5.121068, 9.220115], [6.04156, 3.593625, 9.228072], [2.967324, -0.461857, 9.218995], [7.562454, 5.604703, 9.215515], [4.514188, 1.583898, 9.23354], [5.784867, 5.345238, 7.443051], [7.784215, 3.846448, 7.425463], [4.757894, -0.184792, 7.507951], [6.825159, -1.707761, 7.430819], [3.751256, 6.916309, 7.412585], [7.602056, 5.691009, 5.733843], [4.462813, 1.54463, 5.691805], [3.959303, 5.149769, 5.729107], [6.061959, 3.638888, 5.500561], [3.04837, -0.517523, 5.689436]]}}], "run_times": ["r²SCAN equation of state in the DFT code (1 atoms): 16 s on 16 vCPUs (Intel Xeon).", "vibrations with the learned potential PET-OMat (108 atoms): 66 s on 16 vCPUs (Intel Xeon).", "search for sites, and vibrations, with the learned potential PET-OMat, 4 runs (88 to 108 atoms): 171 to 198 s each on 16 vCPUs (AMD EPYC, Intel Xeon).", "r²SCAN relaxation, 14 runs (88 to 108 atoms): 35 to 748 s each on 16 vCPUs (AMD EPYC, Intel Xeon).", "search for the boundary's structure with the learned potential PET-OMat, 3 runs (88 to 100 atoms): 44 to 54 s each on 16 vCPUs (Intel Xeon)."]}